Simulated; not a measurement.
{"series": "Oxygen vacancies in amorphous oxides with In:M:Zn = 3:1:2", "what_changes": "the cation M, with the O that keeps every cation fully oxidised, and the cells' size and rate of cooling where the members' names differ in them. Size alone can do as much as a cation, since In-rich cells of 60 metal atoms quenched 2 to 3% denser than those of 72. Films of In, Ga and Zn alone, but for In₂O₃ in its smaller cells, were quenched by another version of the learned potential", "about": "These values are gathered from the members' own records, and the series may have further members that aren't given here. A pair of members is compared in the methods that have both. The methods disagree on it if two put it in opposite orders, each by more than any stated margin, and it's otherwise too close to tell if one is within that margin. Signs are counted likewise. A percentage is null where the mean size is within the margin. Agreement between methods doesn't show that they're right.", "quantities": [{"quantity": "the share of sites that aren't at charge +2 with the Fermi level at the conduction edge, before any hop, in %", "methods_and_checks": [{"for": ["In:Mg:Zn = 3:1:2, in cells of 162 atoms, cooled at 30 K/ps", "In:Al:Zn = 3:1:2, in cells of 154 atoms, cooled at 30 K/ps", "In:Si:Zn = 3:1:2, in cells of 145 atoms, cooled at 30 K/ps", "In:Sn:Zn = 3:1:2, in cells of 145 atoms, cooled at 30 K/ps", "In:Hf:Zn = 3:1:2, in cells of 145 atoms, cooled at 30 K/ps"], "about": "Plane-wave PAW DFT, in periodic amorphous cells of 52 to 72 metal atoms that a learned potential quenched and r²SCAN relaxed. r²SCAN found the structures, and the hybrids are single points there. DD-PBE0 has 1/ε∞ of exact exchange, and HISS is a double range-separated hybrid. \"HSE06, relaxed\" is no single point, but has each structure converged again in HSE06. At each charge DFT relaxed starting structures about the site, and for a full shell that stayed there a learned potential proposed more. The lowest form at the site was taken, which needn't be the lowest in the cell. Where hops were searched, it then settled, step by step, into any lower minimum that it reaches with its electrons kept, either over less than 0.2 eV or, if that minimum is no hop away, by a way no higher than its lowest hop. Values are for the settled form unless they say otherwise. A vacancy lies at that O site of the perfect film which is left over when all O are matched to those by the least movement, so it can move while trapped electrons stay on some of the same metals. An ionised one often settles at another site, and its main level then includes that move. Annealing, which wasn't done, would let an ionised one find lower sites and the glass close up further about it, and so raise its levels. Where no other start held two electrons, some moved metals or an O by 1 to 3 Å to make room for them, and how fast such a form arises is unknown. A formation energy has the Fermi level at the conduction edge, counts O from ½O₂ and H from ½H₂ at rest, and has Kumagai and Oba's correction for a charge's images. A level (q/q′) is the Fermi level at which those charges tie. Levels are counted from the same method's conduction edge in the perfect cell, with its atoms at rest, so a negative one is in the gap and a positive one in the band. A site that traps nothing in r²SCAN counts as a donor in the hybrids too, in which no search was made. A random sample of defects was repeated, across some tens of amorphous oxides of In or Sn with various other cations. From each method's conduction edge, 136 levels lay on average 0.53 eV higher in r²SCAN than in the RPA with G₀W₀'s edge, and 0.38 higher in HSE06 (20 and 14% of G₀W₀'s gap). DD-PBE0's and HISS's differed from the RPA's by 2 and 4% of it (root mean squares), though their gaps are 19 and 23% wider. None of those was a one-electron level, or that of a hydroxyl's own search. Shallow forms may ionise in a larger cell. Nothing that this method gives for defects in this film has been checked against measurements. Against six measured amorphous oxides with Sn or Mg, HSE06's gaps were on average 31% too narrow, and HISS's and DD-PBE0's 12 and 15% off (root mean squares). What follows is of the same method in oxides of In, Ga and Zn alone. We found no measured thermodynamic level or formation energy of this defect in an amorphous film, so those and their trends with composition are unchecked. In crystalline ZnO, each method makes the vacancy deep, with no stable +1 charge, as is observed. Its filled level's depth there was 32% (1.0 eV) less than its absorption peak's energy in HSE06, which misses our bar of 0.8 eV, and 9 to 11% less in DD-PBE0 and HISS. With no bar set, 53 neutral vacancies' filled levels in amorphous InGaZnO₄ were compared with the mean optical depths of states in two sorts of transistor, which were put down to vacancies only by comparison with DFT. On average HSE06's were 17 and 31% too shallow, DD-PBE0's 36 and 13% too deep, and HISS's within 15%. HSE06's gap of amorphous InGaZnO₄ is 21% under measured ones, and DD-PBE0's and HISS's are 8 to 9% over."}, {"for": ["In:Ga:Zn = 3:1:2, in cells of 168 atoms, cooled at 10 K/ps"], "about": "Plane-wave PAW DFT, in periodic amorphous cells of about 72 metal atoms that a learned potential quenched and r²SCAN relaxed. r²SCAN found the structures, and the hybrids are single points there. DD-PBE0 has 1/ε∞ of exact exchange, and HISS is a double range-separated hybrid. \"HSE06, relaxed\" is no single point, but has each structure converged again in HSE06. At each charge DFT relaxed starting structures about the site, and for a full shell that stayed there a learned potential proposed more. The lowest form at the site was taken, which needn't be the lowest in the cell. Where hops were searched, it then settled, step by step, into any lower minimum that it reaches with its electrons kept, either over less than 0.2 eV or, if that minimum is no hop away, by a way no higher than its lowest hop. Values are for the settled form unless they say otherwise. A vacancy lies at that O site of the perfect film which is left over when all O are matched to those by the least movement, so it can move while trapped electrons stay on some of the same metals. An ionised one often settles at another site, and its main level then includes that move. Annealing, which wasn't done, would let an ionised one find lower sites and the glass close up further about it, and so raise its levels. A formation energy has the Fermi level at the conduction edge, counts O from ½O₂ and H from ½H₂ at rest, and has Kumagai and Oba's correction for a charge's images. A level (q/q′) is the Fermi level at which those charges tie. Levels are counted from the same method's conduction edge in the perfect cell, with its atoms at rest, so a negative one is in the gap and a positive one in the band. A site that traps nothing in r²SCAN counts as a donor in the hybrids too, in which no search was made. From each method's conduction edge, 29 levels lay on average 0.57 eV higher in r²SCAN than in the RPA with G₀W₀'s edge, and 0.40 higher in HSE06 (19 and 14% of G₀W₀'s gap). DD-PBE0's and HISS's differed from the RPA's by 2 and 5% of it (root mean squares), though their gaps are 17% wider. In a larger sample r²SCAN's offset from the RPA was about 60% greater in Ga₂O₃ than in In-rich films, and HSE06's 35% (from seven and eight levels), so both probably understate a fall in levels with Ga. Shallow forms may ionise in a larger cell, and are commonest in films with little Ga. We found no measured thermodynamic level or formation energy of this defect in an amorphous film, so those and their trends with composition are unchecked. In crystalline ZnO, each method makes the vacancy deep, with no stable +1 charge, as is observed. Its filled level's depth there was 32% (1.0 eV) less than its absorption peak's energy in HSE06, which misses our bar of 0.8 eV, and 9 to 11% less in DD-PBE0 and HISS. With no bar set, 53 neutral vacancies' filled levels in amorphous InGaZnO₄ were compared with the mean optical depths of states in two sorts of transistor, which were put down to vacancies only by comparison with DFT. On average HSE06's were 17 and 31% too shallow, DD-PBE0's 36 and 13% too deep, and HISS's within 15%. HSE06's gap of amorphous InGaZnO₄ is 21% under measured ones, and DD-PBE0's and HISS's are 8 to 9% over."}, {"for": ["In:W:Zn = 3:1:2, in cells of 155 atoms, cooled at 30 K/ps"], "about": "Plane-wave PAW DFT, in periodic amorphous cells of 52 to 72 metal atoms that a learned potential quenched and r²SCAN relaxed. r²SCAN found the structures, and the hybrids are single points there. DD-PBE0 has 1/ε∞ of exact exchange, and HISS is a double range-separated hybrid. \"HSE06, relaxed\" is no single point, but has each structure converged again in HSE06. At each charge DFT relaxed starting structures about the site, and for a full shell that stayed there a learned potential proposed more. The lowest form at the site was taken, which needn't be the lowest in the cell. Where hops were searched, it then settled, step by step, into any lower minimum that it reaches with its electrons kept, either over less than 0.2 eV or, if that minimum is no hop away, by a way no higher than its lowest hop. Values are for the settled form unless they say otherwise. No search was made for single electrons on one or two W ions, which r²SCAN may not hold. A vacancy lies at that O site of the perfect film which is left over when all O are matched to those by the least movement, so it can move while trapped electrons stay on some of the same metals. An ionised one often settles at another site, and its main level then includes that move. Annealing, which wasn't done, would let an ionised one find lower sites and the glass close up further about it, and so raise its levels. Where no other start held two electrons, some moved metals or an O by 1 to 3 Å to make room for them, and how fast such a form arises is unknown. A formation energy has the Fermi level at the conduction edge, counts O from ½O₂ and H from ½H₂ at rest, and has Kumagai and Oba's correction for a charge's images. A level (q/q′) is the Fermi level at which those charges tie. Levels are counted from the same method's conduction edge in the perfect cell, with its atoms at rest, so a negative one is in the gap and a positive one in the band. A site that traps nothing in r²SCAN counts as a donor in the hybrids too, in which no search was made. A random sample of defects was repeated, across some tens of amorphous oxides of In or Sn with various other cations. From each method's conduction edge, 136 levels lay on average 0.53 eV higher in r²SCAN than in the RPA with G₀W₀'s edge, and 0.38 higher in HSE06 (20 and 14% of G₀W₀'s gap). DD-PBE0's and HISS's differed from the RPA's by 2 and 4% of it (root mean squares), though their gaps are 19 and 23% wider. None of those was a one-electron level, or that of a hydroxyl's own search. Shallow forms may ionise in a larger cell. Nothing that this method gives for defects in this film has been checked against measurements. Against six measured amorphous oxides with Sn or Mg, HSE06's gaps were on average 31% too narrow, and HISS's and DD-PBE0's 12 and 15% off (root mean squares). What follows is of the same method in oxides of In, Ga and Zn alone. We found no measured thermodynamic level or formation energy of this defect in an amorphous film, so those and their trends with composition are unchecked. In crystalline ZnO, each method makes the vacancy deep, with no stable +1 charge, as is observed. Its filled level's depth there was 32% (1.0 eV) less than its absorption peak's energy in HSE06, which misses our bar of 0.8 eV, and 9 to 11% less in DD-PBE0 and HISS. With no bar set, 53 neutral vacancies' filled levels in amorphous InGaZnO₄ were compared with the mean optical depths of states in two sorts of transistor, which were put down to vacancies only by comparison with DFT. On average HSE06's were 17 and 31% too shallow, DD-PBE0's 36 and 13% too deep, and HISS's within 15%. HSE06's gap of amorphous InGaZnO₄ is 21% under measured ones, and DD-PBE0's and HISS's are 8 to 9% over."}], "members": [{"member": "In:Mg:Zn = 3:1:2, in cells of 162 atoms, cooled at 30 K/ps", "note": "Of 12 sites.", "r²SCAN": 8.0, "HSE06": 8.0, "HISS": 25.0}, {"member": "In:Al:Zn = 3:1:2, in cells of 154 atoms, cooled at 30 K/ps", "note": "Of 24 sites.", "r²SCAN": 8.0, "HSE06": 29.0, "DD-PBE0": 71.0, "HISS": 54.0}, {"member": "In:Ga:Zn = 3:1:2, in cells of 168 atoms, cooled at 10 K/ps", "note": "Of 28 sites.", "r²SCAN": 4.0, "HSE06": 7.0, "DD-PBE0": 57.0, "HISS": 46.0}, {"member": "In:Si:Zn = 3:1:2, in cells of 145 atoms, cooled at 30 K/ps", "note": "Of 24 sites.", "r²SCAN": 17.0, "HSE06": 38.0, "DD-PBE0": 71.0, "HISS": 54.0}, {"member": "In:Sn:Zn = 3:1:2, in cells of 145 atoms, cooled at 30 K/ps", "note": "Of 24 sites.", "r²SCAN": 0.0, "HSE06": 4.0, "DD-PBE0": 25.0, "HISS": 25.0}, {"member": "In:Hf:Zn = 3:1:2, in cells of 145 atoms, cooled at 30 K/ps", "note": "Of 24 sites.", "r²SCAN": 8.0, "HSE06": 25.0, "DD-PBE0": 58.0, "HISS": 54.0}, {"member": "In:W:Zn = 3:1:2, in cells of 155 atoms, cooled at 30 K/ps", "note": "Of 24 sites.", "r²SCAN": 50.0, "HSE06": 75.0, "DD-PBE0": 100.0, "HISS": 96.0}]}, {"quantity": "the mean over sites of the level (+2/0) from the conduction edge, in eV", "methods_and_checks": [{"for": ["In:Mg:Zn = 3:1:2, in cells of 162 atoms, cooled at 30 K/ps", "In:Al:Zn = 3:1:2, in cells of 154 atoms, cooled at 30 K/ps", "In:Si:Zn = 3:1:2, in cells of 145 atoms, cooled at 30 K/ps", "In:Sn:Zn = 3:1:2, in cells of 145 atoms, cooled at 30 K/ps", "In:Hf:Zn = 3:1:2, in cells of 145 atoms, cooled at 30 K/ps"], "about": "Plane-wave PAW DFT, in periodic amorphous cells of 52 to 72 metal atoms that a learned potential quenched and r²SCAN relaxed. r²SCAN found the structures, and the hybrids are single points there. DD-PBE0 has 1/ε∞ of exact exchange, and HISS is a double range-separated hybrid. \"HSE06, relaxed\" is no single point, but has each structure converged again in HSE06. At each charge DFT relaxed starting structures about the site, and for a full shell that stayed there a learned potential proposed more. The lowest form at the site was taken, which needn't be the lowest in the cell. Where hops were searched, it then settled, step by step, into any lower minimum that it reaches with its electrons kept, either over less than 0.2 eV or, if that minimum is no hop away, by a way no higher than its lowest hop. Values are for the settled form unless they say otherwise. A vacancy lies at that O site of the perfect film which is left over when all O are matched to those by the least movement, so it can move while trapped electrons stay on some of the same metals. An ionised one often settles at another site, and its main level then includes that move. Annealing, which wasn't done, would let an ionised one find lower sites and the glass close up further about it, and so raise its levels. Where no other start held two electrons, some moved metals or an O by 1 to 3 Å to make room for them, and how fast such a form arises is unknown. A formation energy has the Fermi level at the conduction edge, counts O from ½O₂ and H from ½H₂ at rest, and has Kumagai and Oba's correction for a charge's images. A level (q/q′) is the Fermi level at which those charges tie. Levels are counted from the same method's conduction edge in the perfect cell, with its atoms at rest, so a negative one is in the gap and a positive one in the band. A site that has no such form, as one that traps nothing, has no value. Two sites of a cell that give the same values, as where they lead to one form, count once. The methods share their sites, so they can agree on a difference that is only the sites' scatter, and the margin is only about one standard error of a difference. A random sample of defects was repeated, across some tens of amorphous oxides of In or Sn with various other cations. From each method's conduction edge, 136 levels lay on average 0.53 eV higher in r²SCAN than in the RPA with G₀W₀'s edge, and 0.38 higher in HSE06 (20 and 14% of G₀W₀'s gap). DD-PBE0's and HISS's differed from the RPA's by 2 and 4% of it (root mean squares), though their gaps are 19 and 23% wider. None of those was a one-electron level, or that of a hydroxyl's own search. Shallow forms may ionise in a larger cell. Nothing that this method gives for defects in this film has been checked against measurements. Against six measured amorphous oxides with Sn or Mg, HSE06's gaps were on average 31% too narrow, and HISS's and DD-PBE0's 12 and 15% off (root mean squares). What follows is of the same method in oxides of In, Ga and Zn alone. We found no measured thermodynamic level or formation energy of this defect in an amorphous film, so those and their trends with composition are unchecked. In crystalline ZnO, each method makes the vacancy deep, with no stable +1 charge, as is observed. Its filled level's depth there was 32% (1.0 eV) less than its absorption peak's energy in HSE06, which misses our bar of 0.8 eV, and 9 to 11% less in DD-PBE0 and HISS. With no bar set, 53 neutral vacancies' filled levels in amorphous InGaZnO₄ were compared with the mean optical depths of states in two sorts of transistor, which were put down to vacancies only by comparison with DFT. On average HSE06's were 17 and 31% too shallow, DD-PBE0's 36 and 13% too deep, and HISS's within 15%. HSE06's gap of amorphous InGaZnO₄ is 21% under measured ones, and DD-PBE0's and HISS's are 8 to 9% over."}, {"for": ["In:Ga:Zn = 3:1:2, in cells of 168 atoms, cooled at 10 K/ps"], "about": "Plane-wave PAW DFT, in periodic amorphous cells of about 72 metal atoms that a learned potential quenched and r²SCAN relaxed. r²SCAN found the structures, and the hybrids are single points there. DD-PBE0 has 1/ε∞ of exact exchange, and HISS is a double range-separated hybrid. \"HSE06, relaxed\" is no single point, but has each structure converged again in HSE06. At each charge DFT relaxed starting structures about the site, and for a full shell that stayed there a learned potential proposed more. The lowest form at the site was taken, which needn't be the lowest in the cell. Where hops were searched, it then settled, step by step, into any lower minimum that it reaches with its electrons kept, either over less than 0.2 eV or, if that minimum is no hop away, by a way no higher than its lowest hop. Values are for the settled form unless they say otherwise. A vacancy lies at that O site of the perfect film which is left over when all O are matched to those by the least movement, so it can move while trapped electrons stay on some of the same metals. An ionised one often settles at another site, and its main level then includes that move. Annealing, which wasn't done, would let an ionised one find lower sites and the glass close up further about it, and so raise its levels. A formation energy has the Fermi level at the conduction edge, counts O from ½O₂ and H from ½H₂ at rest, and has Kumagai and Oba's correction for a charge's images. A level (q/q′) is the Fermi level at which those charges tie. Levels are counted from the same method's conduction edge in the perfect cell, with its atoms at rest, so a negative one is in the gap and a positive one in the band. A site that has no such form, as one that traps nothing, has no value. Two sites of a cell that give the same values, as where they lead to one form, count once. The methods share their sites, so they can agree on a difference that is only the sites' scatter, and the margin is only about one standard error of a difference. From each method's conduction edge, 29 levels lay on average 0.57 eV higher in r²SCAN than in the RPA with G₀W₀'s edge, and 0.40 higher in HSE06 (19 and 14% of G₀W₀'s gap). DD-PBE0's and HISS's differed from the RPA's by 2 and 5% of it (root mean squares), though their gaps are 17% wider. In a larger sample r²SCAN's offset from the RPA was about 60% greater in Ga₂O₃ than in In-rich films, and HSE06's 35% (from seven and eight levels), so both probably understate a fall in levels with Ga. Shallow forms may ionise in a larger cell, and are commonest in films with little Ga. We found no measured thermodynamic level or formation energy of this defect in an amorphous film, so those and their trends with composition are unchecked. In crystalline ZnO, each method makes the vacancy deep, with no stable +1 charge, as is observed. Its filled level's depth there was 32% (1.0 eV) less than its absorption peak's energy in HSE06, which misses our bar of 0.8 eV, and 9 to 11% less in DD-PBE0 and HISS. With no bar set, 53 neutral vacancies' filled levels in amorphous InGaZnO₄ were compared with the mean optical depths of states in two sorts of transistor, which were put down to vacancies only by comparison with DFT. On average HSE06's were 17 and 31% too shallow, DD-PBE0's 36 and 13% too deep, and HISS's within 15%. HSE06's gap of amorphous InGaZnO₄ is 21% under measured ones, and DD-PBE0's and HISS's are 8 to 9% over."}, {"for": ["In:W:Zn = 3:1:2, in cells of 155 atoms, cooled at 30 K/ps"], "about": "Plane-wave PAW DFT, in periodic amorphous cells of 52 to 72 metal atoms that a learned potential quenched and r²SCAN relaxed. r²SCAN found the structures, and the hybrids are single points there. DD-PBE0 has 1/ε∞ of exact exchange, and HISS is a double range-separated hybrid. \"HSE06, relaxed\" is no single point, but has each structure converged again in HSE06. At each charge DFT relaxed starting structures about the site, and for a full shell that stayed there a learned potential proposed more. The lowest form at the site was taken, which needn't be the lowest in the cell. Where hops were searched, it then settled, step by step, into any lower minimum that it reaches with its electrons kept, either over less than 0.2 eV or, if that minimum is no hop away, by a way no higher than its lowest hop. Values are for the settled form unless they say otherwise. No search was made for single electrons on one or two W ions, which r²SCAN may not hold. A vacancy lies at that O site of the perfect film which is left over when all O are matched to those by the least movement, so it can move while trapped electrons stay on some of the same metals. An ionised one often settles at another site, and its main level then includes that move. Annealing, which wasn't done, would let an ionised one find lower sites and the glass close up further about it, and so raise its levels. Where no other start held two electrons, some moved metals or an O by 1 to 3 Å to make room for them, and how fast such a form arises is unknown. A formation energy has the Fermi level at the conduction edge, counts O from ½O₂ and H from ½H₂ at rest, and has Kumagai and Oba's correction for a charge's images. A level (q/q′) is the Fermi level at which those charges tie. Levels are counted from the same method's conduction edge in the perfect cell, with its atoms at rest, so a negative one is in the gap and a positive one in the band. A site that has no such form, as one that traps nothing, has no value. Two sites of a cell that give the same values, as where they lead to one form, count once. The methods share their sites, so they can agree on a difference that is only the sites' scatter, and the margin is only about one standard error of a difference. A random sample of defects was repeated, across some tens of amorphous oxides of In or Sn with various other cations. From each method's conduction edge, 136 levels lay on average 0.53 eV higher in r²SCAN than in the RPA with G₀W₀'s edge, and 0.38 higher in HSE06 (20 and 14% of G₀W₀'s gap). DD-PBE0's and HISS's differed from the RPA's by 2 and 4% of it (root mean squares), though their gaps are 19 and 23% wider. None of those was a one-electron level, or that of a hydroxyl's own search. Shallow forms may ionise in a larger cell. Nothing that this method gives for defects in this film has been checked against measurements. Against six measured amorphous oxides with Sn or Mg, HSE06's gaps were on average 31% too narrow, and HISS's and DD-PBE0's 12 and 15% off (root mean squares). What follows is of the same method in oxides of In, Ga and Zn alone. We found no measured thermodynamic level or formation energy of this defect in an amorphous film, so those and their trends with composition are unchecked. In crystalline ZnO, each method makes the vacancy deep, with no stable +1 charge, as is observed. Its filled level's depth there was 32% (1.0 eV) less than its absorption peak's energy in HSE06, which misses our bar of 0.8 eV, and 9 to 11% less in DD-PBE0 and HISS. With no bar set, 53 neutral vacancies' filled levels in amorphous InGaZnO₄ were compared with the mean optical depths of states in two sorts of transistor, which were put down to vacancies only by comparison with DFT. On average HSE06's were 17 and 31% too shallow, DD-PBE0's 36 and 13% too deep, and HISS's within 15%. HSE06's gap of amorphous InGaZnO₄ is 21% under measured ones, and DD-PBE0's and HISS's are 8 to 9% over."}], "members": [{"member": "In:Mg:Zn = 3:1:2, in cells of 162 atoms, cooled at 30 K/ps", "note": "Over 11 of 12 sites, with a standard error of about 0.09. It leaves out the 1 at which r²SCAN traps nothing, and so is probably too deep for the film as a whole. At 2 of those 11 sites it rests on a form that is shallow in r²SCAN, with a filled level over the conduction edge or within 0.3 eV of it, and half or more of such forms ionised in a larger cell of an In–Ga–Zn oxide.", "r²SCAN": 0.53, "HSE06": 0.37, "DD-PBE0": 0.03, "HISS": 0.12, "HSE06, relaxed": 0.34}, {"member": "In:Al:Zn = 3:1:2, in cells of 154 atoms, cooled at 30 K/ps", "note": "Over 21 of 24 sites, with a standard error of about 0.09. At 4 of those 21 sites it rests on a form that is shallow in r²SCAN, with a filled level over the conduction edge or within 0.3 eV of it, and half or more of such forms ionised in a larger cell of an In–Ga–Zn oxide.", "r²SCAN": 0.46, "HSE06": 0.27, "DD-PBE0": -0.12, "HISS": -0.04, "HSE06, relaxed": 0.23}, {"member": "In:Ga:Zn = 3:1:2, in cells of 168 atoms, cooled at 10 K/ps", "note": "Over 23 of 28 sites, with a standard error of about 0.06. It leaves out the 4 at which r²SCAN traps nothing, and so is probably too deep for the film as a whole. At 8 of those 23 sites it rests on a form that is shallow in r²SCAN, with a filled level over the conduction edge or within 0.3 eV of it, and half or more of such forms ionised in a larger cell.", "r²SCAN": 0.5, "HSE06": 0.32, "DD-PBE0": -0.01, "HISS": 0.03, "HSE06, relaxed": 0.28}, {"member": "In:Si:Zn = 3:1:2, in cells of 145 atoms, cooled at 30 K/ps", "note": "Over 19 of 24 sites, with a standard error of about 0.12. It leaves out the 1 at which r²SCAN traps nothing, and so is probably too deep for the film as a whole. At 2 of those 19 sites it rests on a form that is shallow in r²SCAN, with a filled level over the conduction edge or within 0.3 eV of it, and half or more of such forms ionised in a larger cell of an In–Ga–Zn oxide.", "r²SCAN": 0.43, "HSE06": 0.23, "DD-PBE0": -0.19, "HISS": -0.08, "HSE06, relaxed": 0.19}, {"member": "In:Sn:Zn = 3:1:2, in cells of 145 atoms, cooled at 30 K/ps", "note": "Over 20 of 24 sites, with a standard error of about 0.06. It leaves out the 2 at which r²SCAN traps nothing, which probably lowers it. At 1 of the film's sites the form at charge 0 lies over 1 eV above another trap that its search found, and such sites raise the mean. At 8 of those 20 sites it rests on a form that is shallow in r²SCAN, with a filled level over the conduction edge or within 0.3 eV of it, and half or more of such forms ionised in a larger cell of an In–Ga–Zn oxide.", "r²SCAN": 0.67, "HSE06": 0.51, "DD-PBE0": 0.2, "HISS": 0.22, "HSE06, relaxed": 0.47}, {"member": "In:Hf:Zn = 3:1:2, in cells of 145 atoms, cooled at 30 K/ps", "note": "Over 20 of 24 sites, with a standard error of about 0.12. It leaves out the 1 at which r²SCAN traps nothing, which probably lowers it. At 2 of the film's sites the form at charge 0 lies over 1 eV above another trap that its search found, and such sites raise the mean. At 3 of those 20 sites it rests on a form that is shallow in r²SCAN, with a filled level over the conduction edge or within 0.3 eV of it, and half or more of such forms ionised in a larger cell of an In–Ga–Zn oxide.", "r²SCAN": 0.49, "HSE06": 0.31, "DD-PBE0": -0.01, "HISS": 0.02, "HSE06, relaxed": 0.27}, {"member": "In:W:Zn = 3:1:2, in cells of 155 atoms, cooled at 30 K/ps", "note": "Over 20 of 24 sites, with a standard error of about 0.08. At 1 of the film's sites the form at charge 0 lies over 1 eV above another trap that its search found, and such sites raise the mean. At 1 of those 20 sites it rests on a form that is shallow in r²SCAN, with a filled level over the conduction edge or within 0.3 eV of it, and half or more of such forms ionised in a larger cell of an In–Ga–Zn oxide.", "r²SCAN": -0.01, "HSE06": -0.23, "DD-PBE0": -0.57, "HISS": -0.54, "HSE06, relaxed": -0.26}], "agreement": {"margin": 0.17, "all methods": {"on_each_member's_sign": {"agree": 1, "disagree": 1, "too_close_to_tell": 5}, "on_each_pair's_order": {"agree": 9, "disagree": 0, "too_close_to_tell": 12}}, "HSE06 against r²SCAN": {"on_each_member's_sign": {"agree": 6, "disagree": 0, "too_close_to_tell": 1}, "on_each_pair's_order": {"agree": 9, "disagree": 0, "too_close_to_tell": 12}, "mean_difference": -0.184, "mean_absolute_difference_as_percent_of_the_mean_size": 41.7, "mean_absolute_difference_in_changes_between_members_as_percent_of_their_mean_size": 11.8}, "DD-PBE0 against r²SCAN": {"on_each_member's_sign": {"agree": 1, "disagree": 1, "too_close_to_tell": 5}, "on_each_pair's_order": {"agree": 9, "disagree": 0, "too_close_to_tell": 12}, "mean_difference": -0.534, "mean_absolute_difference_as_percent_of_the_mean_size": 121.0, "mean_absolute_difference_in_changes_between_members_as_percent_of_their_mean_size": 29.4}, "HISS against r²SCAN": {"on_each_member's_sign": {"agree": 1, "disagree": 0, "too_close_to_tell": 6}, "on_each_pair's_order": {"agree": 9, "disagree": 0, "too_close_to_tell": 12}, "mean_difference": -0.477, "mean_absolute_difference_as_percent_of_the_mean_size": 108.1, "mean_absolute_difference_in_changes_between_members_as_percent_of_their_mean_size": 22.4}, "HSE06, relaxed against r²SCAN": {"on_each_member's_sign": {"agree": 6, "disagree": 0, "too_close_to_tell": 1}, "on_each_pair's_order": {"agree": 9, "disagree": 0, "too_close_to_tell": 12}, "mean_difference": -0.221, "mean_absolute_difference_as_percent_of_the_mean_size": 50.2, "mean_absolute_difference_in_changes_between_members_as_percent_of_their_mean_size": 11.8}}}, {"quantity": "the mean over sites of the level (+2/0) from the conduction edge once each charge has made the most downhill of its lowest few hops, if any, in eV", "methods_and_checks": [{"for": ["In:Mg:Zn = 3:1:2, in cells of 162 atoms, cooled at 30 K/ps", "In:Al:Zn = 3:1:2, in cells of 154 atoms, cooled at 30 K/ps", "In:Si:Zn = 3:1:2, in cells of 145 atoms, cooled at 30 K/ps", "In:Sn:Zn = 3:1:2, in cells of 145 atoms, cooled at 30 K/ps", "In:Hf:Zn = 3:1:2, in cells of 145 atoms, cooled at 30 K/ps"], "about": "Plane-wave PAW DFT, in periodic amorphous cells of 52 to 72 metal atoms that a learned potential quenched and r²SCAN relaxed. r²SCAN found the structures, and the hybrids are single points there. DD-PBE0 has 1/ε∞ of exact exchange, and HISS is a double range-separated hybrid. \"HSE06, relaxed\" is no single point, but has each structure converged again in HSE06. At each charge DFT relaxed starting structures about the site, and for a full shell that stayed there a learned potential proposed more. The lowest form at the site was taken, which needn't be the lowest in the cell. Where hops were searched, it then settled, step by step, into any lower minimum that it reaches with its electrons kept, either over less than 0.2 eV or, if that minimum is no hop away, by a way no higher than its lowest hop. Values are for the settled form unless they say otherwise. A vacancy lies at that O site of the perfect film which is left over when all O are matched to those by the least movement, so it can move while trapped electrons stay on some of the same metals. An ionised one often settles at another site, and its main level then includes that move. Annealing, which wasn't done, would let an ionised one find lower sites and the glass close up further about it, and so raise its levels. Where no other start held two electrons, some moved metals or an O by 1 to 3 Å to make room for them, and how fast such a form arises is unknown. A formation energy has the Fermi level at the conduction edge, counts O from ½O₂ and H from ½H₂ at rest, and has Kumagai and Oba's correction for a charge's images. A level (q/q′) is the Fermi level at which those charges tie. Levels are counted from the same method's conduction edge in the perfect cell, with its atoms at rest, so a negative one is in the gap and a positive one in the band. A site that has no such form, as one that traps nothing, has no value. Two sites of a cell that give the same values, as where they lead to one form, count once. The methods share their sites, so they can agree on a difference that is only the sites' scatter, and the margin is only about one standard error of a difference. A random sample of defects was repeated, across some tens of amorphous oxides of In or Sn with various other cations. From each method's conduction edge, 136 levels lay on average 0.53 eV higher in r²SCAN than in the RPA with G₀W₀'s edge, and 0.38 higher in HSE06 (20 and 14% of G₀W₀'s gap). DD-PBE0's and HISS's differed from the RPA's by 2 and 4% of it (root mean squares), though their gaps are 19 and 23% wider. None of those was a one-electron level, or that of a hydroxyl's own search. Shallow forms may ionise in a larger cell. Nothing that this method gives for defects in this film has been checked against measurements. Against six measured amorphous oxides with Sn or Mg, HSE06's gaps were on average 31% too narrow, and HISS's and DD-PBE0's 12 and 15% off (root mean squares). What follows is of the same method in oxides of In, Ga and Zn alone. We found no measured thermodynamic level or formation energy of this defect in an amorphous film, so those and their trends with composition are unchecked. In crystalline ZnO, each method makes the vacancy deep, with no stable +1 charge, as is observed. Its filled level's depth there was 32% (1.0 eV) less than its absorption peak's energy in HSE06, which misses our bar of 0.8 eV, and 9 to 11% less in DD-PBE0 and HISS. With no bar set, 53 neutral vacancies' filled levels in amorphous InGaZnO₄ were compared with the mean optical depths of states in two sorts of transistor, which were put down to vacancies only by comparison with DFT. On average HSE06's were 17 and 31% too shallow, DD-PBE0's 36 and 13% too deep, and HISS's within 15%. HSE06's gap of amorphous InGaZnO₄ is 21% under measured ones, and DD-PBE0's and HISS's are 8 to 9% over."}, {"for": ["In:Ga:Zn = 3:1:2, in cells of 168 atoms, cooled at 10 K/ps"], "about": "Plane-wave PAW DFT, in periodic amorphous cells of about 72 metal atoms that a learned potential quenched and r²SCAN relaxed. r²SCAN found the structures, and the hybrids are single points there. DD-PBE0 has 1/ε∞ of exact exchange, and HISS is a double range-separated hybrid. \"HSE06, relaxed\" is no single point, but has each structure converged again in HSE06. At each charge DFT relaxed starting structures about the site, and for a full shell that stayed there a learned potential proposed more. The lowest form at the site was taken, which needn't be the lowest in the cell. Where hops were searched, it then settled, step by step, into any lower minimum that it reaches with its electrons kept, either over less than 0.2 eV or, if that minimum is no hop away, by a way no higher than its lowest hop. Values are for the settled form unless they say otherwise. A vacancy lies at that O site of the perfect film which is left over when all O are matched to those by the least movement, so it can move while trapped electrons stay on some of the same metals. An ionised one often settles at another site, and its main level then includes that move. Annealing, which wasn't done, would let an ionised one find lower sites and the glass close up further about it, and so raise its levels. A formation energy has the Fermi level at the conduction edge, counts O from ½O₂ and H from ½H₂ at rest, and has Kumagai and Oba's correction for a charge's images. A level (q/q′) is the Fermi level at which those charges tie. Levels are counted from the same method's conduction edge in the perfect cell, with its atoms at rest, so a negative one is in the gap and a positive one in the band. A site that has no such form, as one that traps nothing, has no value. Two sites of a cell that give the same values, as where they lead to one form, count once. The methods share their sites, so they can agree on a difference that is only the sites' scatter, and the margin is only about one standard error of a difference. From each method's conduction edge, 29 levels lay on average 0.57 eV higher in r²SCAN than in the RPA with G₀W₀'s edge, and 0.40 higher in HSE06 (19 and 14% of G₀W₀'s gap). DD-PBE0's and HISS's differed from the RPA's by 2 and 5% of it (root mean squares), though their gaps are 17% wider. In a larger sample r²SCAN's offset from the RPA was about 60% greater in Ga₂O₃ than in In-rich films, and HSE06's 35% (from seven and eight levels), so both probably understate a fall in levels with Ga. Shallow forms may ionise in a larger cell, and are commonest in films with little Ga. We found no measured thermodynamic level or formation energy of this defect in an amorphous film, so those and their trends with composition are unchecked. In crystalline ZnO, each method makes the vacancy deep, with no stable +1 charge, as is observed. Its filled level's depth there was 32% (1.0 eV) less than its absorption peak's energy in HSE06, which misses our bar of 0.8 eV, and 9 to 11% less in DD-PBE0 and HISS. With no bar set, 53 neutral vacancies' filled levels in amorphous InGaZnO₄ were compared with the mean optical depths of states in two sorts of transistor, which were put down to vacancies only by comparison with DFT. On average HSE06's were 17 and 31% too shallow, DD-PBE0's 36 and 13% too deep, and HISS's within 15%. HSE06's gap of amorphous InGaZnO₄ is 21% under measured ones, and DD-PBE0's and HISS's are 8 to 9% over."}, {"for": ["In:W:Zn = 3:1:2, in cells of 155 atoms, cooled at 30 K/ps"], "about": "Plane-wave PAW DFT, in periodic amorphous cells of 52 to 72 metal atoms that a learned potential quenched and r²SCAN relaxed. r²SCAN found the structures, and the hybrids are single points there. DD-PBE0 has 1/ε∞ of exact exchange, and HISS is a double range-separated hybrid. \"HSE06, relaxed\" is no single point, but has each structure converged again in HSE06. At each charge DFT relaxed starting structures about the site, and for a full shell that stayed there a learned potential proposed more. The lowest form at the site was taken, which needn't be the lowest in the cell. Where hops were searched, it then settled, step by step, into any lower minimum that it reaches with its electrons kept, either over less than 0.2 eV or, if that minimum is no hop away, by a way no higher than its lowest hop. Values are for the settled form unless they say otherwise. No search was made for single electrons on one or two W ions, which r²SCAN may not hold. A vacancy lies at that O site of the perfect film which is left over when all O are matched to those by the least movement, so it can move while trapped electrons stay on some of the same metals. An ionised one often settles at another site, and its main level then includes that move. Annealing, which wasn't done, would let an ionised one find lower sites and the glass close up further about it, and so raise its levels. Where no other start held two electrons, some moved metals or an O by 1 to 3 Å to make room for them, and how fast such a form arises is unknown. A formation energy has the Fermi level at the conduction edge, counts O from ½O₂ and H from ½H₂ at rest, and has Kumagai and Oba's correction for a charge's images. A level (q/q′) is the Fermi level at which those charges tie. Levels are counted from the same method's conduction edge in the perfect cell, with its atoms at rest, so a negative one is in the gap and a positive one in the band. A site that has no such form, as one that traps nothing, has no value. Two sites of a cell that give the same values, as where they lead to one form, count once. The methods share their sites, so they can agree on a difference that is only the sites' scatter, and the margin is only about one standard error of a difference. A random sample of defects was repeated, across some tens of amorphous oxides of In or Sn with various other cations. From each method's conduction edge, 136 levels lay on average 0.53 eV higher in r²SCAN than in the RPA with G₀W₀'s edge, and 0.38 higher in HSE06 (20 and 14% of G₀W₀'s gap). DD-PBE0's and HISS's differed from the RPA's by 2 and 4% of it (root mean squares), though their gaps are 19 and 23% wider. None of those was a one-electron level, or that of a hydroxyl's own search. Shallow forms may ionise in a larger cell. Nothing that this method gives for defects in this film has been checked against measurements. Against six measured amorphous oxides with Sn or Mg, HSE06's gaps were on average 31% too narrow, and HISS's and DD-PBE0's 12 and 15% off (root mean squares). What follows is of the same method in oxides of In, Ga and Zn alone. We found no measured thermodynamic level or formation energy of this defect in an amorphous film, so those and their trends with composition are unchecked. In crystalline ZnO, each method makes the vacancy deep, with no stable +1 charge, as is observed. Its filled level's depth there was 32% (1.0 eV) less than its absorption peak's energy in HSE06, which misses our bar of 0.8 eV, and 9 to 11% less in DD-PBE0 and HISS. With no bar set, 53 neutral vacancies' filled levels in amorphous InGaZnO₄ were compared with the mean optical depths of states in two sorts of transistor, which were put down to vacancies only by comparison with DFT. On average HSE06's were 17 and 31% too shallow, DD-PBE0's 36 and 13% too deep, and HISS's within 15%. HSE06's gap of amorphous InGaZnO₄ is 21% under measured ones, and DD-PBE0's and HISS's are 8 to 9% over."}], "members": [{"member": "In:Mg:Zn = 3:1:2, in cells of 162 atoms, cooled at 30 K/ps", "note": "Over 10 of 12 sites, with a standard error of about 0.05. It leaves out the 1 at which r²SCAN traps nothing, and so is probably too deep for the film as a whole. At 2 of those 10 sites it rests on a form that is shallow in r²SCAN, with a filled level over the conduction edge or within 0.3 eV of it, and half or more of such forms ionised in a larger cell of an In–Ga–Zn oxide.", "r²SCAN": 0.64, "HSE06": 0.49, "DD-PBE0": 0.15, "HISS": 0.26, "HSE06, relaxed": 0.45}, {"member": "In:Al:Zn = 3:1:2, in cells of 154 atoms, cooled at 30 K/ps", "note": "Over 21 of 24 sites, with a standard error of about 0.08. At 3 of those 21 sites it rests on a form that is shallow in r²SCAN, with a filled level over the conduction edge or within 0.3 eV of it, and half or more of such forms ionised in a larger cell of an In–Ga–Zn oxide.", "r²SCAN": 0.63, "HSE06": 0.46, "DD-PBE0": 0.08, "HISS": 0.17, "HSE06, relaxed": 0.43}, {"member": "In:Ga:Zn = 3:1:2, in cells of 168 atoms, cooled at 10 K/ps", "note": "Over 21 of 28 sites, with a standard error of about 0.07. It leaves out the 4 at which r²SCAN traps nothing, and so is probably too deep for the film as a whole. At 7 of those 21 sites it rests on a form that is shallow in r²SCAN, with a filled level over the conduction edge or within 0.3 eV of it, and half or more of such forms ionised in a larger cell.", "r²SCAN": 0.69, "HSE06": 0.51, "DD-PBE0": 0.18, "HISS": 0.23, "HSE06, relaxed": 0.47}, {"member": "In:Si:Zn = 3:1:2, in cells of 145 atoms, cooled at 30 K/ps", "note": "Over 19 of 24 sites, with a standard error of about 0.10. It leaves out the 1 at which r²SCAN traps nothing, and so is probably too deep for the film as a whole. At 2 of those 19 sites it rests on a form that is shallow in r²SCAN, with a filled level over the conduction edge or within 0.3 eV of it, and half or more of such forms ionised in a larger cell of an In–Ga–Zn oxide.", "r²SCAN": 0.46, "HSE06": 0.26, "DD-PBE0": -0.16, "HISS": -0.04, "HSE06, relaxed": 0.23}, {"member": "In:Sn:Zn = 3:1:2, in cells of 145 atoms, cooled at 30 K/ps", "note": "Over 20 of 24 sites, with a standard error of about 0.07. It leaves out the 2 at which r²SCAN traps nothing, which probably lowers it. At 1 of the film's sites the form at charge 0 lies over 1 eV above another trap that its search found, and such sites raise the mean. At 8 of those 20 sites it rests on a form that is shallow in r²SCAN, with a filled level over the conduction edge or within 0.3 eV of it, and half or more of such forms ionised in a larger cell of an In–Ga–Zn oxide.", "r²SCAN": 0.74, "HSE06": 0.59, "DD-PBE0": 0.29, "HISS": 0.3, "HSE06, relaxed": 0.55}, {"member": "In:Hf:Zn = 3:1:2, in cells of 145 atoms, cooled at 30 K/ps", "note": "Over 23 of 24 sites, with a standard error of about 0.09. It leaves out the 1 at which r²SCAN traps nothing, which probably lowers it. At 2 of the film's sites the form at charge 0 lies over 1 eV above another trap that its search found, and such sites raise the mean. At 4 of those 23 sites it rests on a form that is shallow in r²SCAN, with a filled level over the conduction edge or within 0.3 eV of it, and half or more of such forms ionised in a larger cell of an In–Ga–Zn oxide.", "r²SCAN": 0.59, "HSE06": 0.41, "DD-PBE0": 0.09, "HISS": 0.14}, {"member": "In:W:Zn = 3:1:2, in cells of 155 atoms, cooled at 30 K/ps", "note": "Over 21 of 24 sites, with a standard error of about 0.07. At 1 of the film's sites the form at charge 0 lies over 1 eV above another trap that its search found, and such sites raise the mean. At 1 of those 21 sites it rests on a form that is shallow in r²SCAN, with a filled level over the conduction edge or within 0.3 eV of it, and half or more of such forms ionised in a larger cell of an In–Ga–Zn oxide.", "r²SCAN": 0.04, "HSE06": -0.18, "DD-PBE0": -0.52, "HISS": -0.47, "HSE06, relaxed": -0.2}], "agreement": {"margin": 0.14, "all methods": {"on_each_member's_sign": {"agree": 3, "disagree": 1, "too_close_to_tell": 3}, "on_each_pair's_order": {"agree": 11, "disagree": 0, "too_close_to_tell": 10}}, "HSE06 against r²SCAN": {"on_each_member's_sign": {"agree": 6, "disagree": 0, "too_close_to_tell": 1}, "on_each_pair's_order": {"agree": 11, "disagree": 0, "too_close_to_tell": 10}, "mean_difference": -0.179, "mean_absolute_difference_as_percent_of_the_mean_size": 33.0, "mean_absolute_difference_in_changes_between_members_as_percent_of_their_mean_size": 12.3}, "DD-PBE0 against r²SCAN": {"on_each_member's_sign": {"agree": 3, "disagree": 1, "too_close_to_tell": 3}, "on_each_pair's_order": {"agree": 11, "disagree": 0, "too_close_to_tell": 10}, "mean_difference": -0.526, "mean_absolute_difference_as_percent_of_the_mean_size": 97.1, "mean_absolute_difference_in_changes_between_members_as_percent_of_their_mean_size": 26.8}, "HISS against r²SCAN": {"on_each_member's_sign": {"agree": 4, "disagree": 0, "too_close_to_tell": 3}, "on_each_pair's_order": {"agree": 11, "disagree": 0, "too_close_to_tell": 10}, "mean_difference": -0.457, "mean_absolute_difference_as_percent_of_the_mean_size": 84.4, "mean_absolute_difference_in_changes_between_members_as_percent_of_their_mean_size": 19.9}, "HSE06, relaxed against r²SCAN": {"on_each_member's_sign": {"agree": 5, "disagree": 0, "too_close_to_tell": 1}, "on_each_pair's_order": {"agree": 9, "disagree": 0, "too_close_to_tell": 6}, "mean_difference": -0.212, "mean_absolute_difference_as_percent_of_the_mean_size": 39.7, "mean_absolute_difference_in_changes_between_members_as_percent_of_their_mean_size": 9.3}}}, {"quantity": "the mean over sites of the level (+2/0) from the conduction edge with both charges at the chosen site, before any settling elsewhere, in eV", "methods_and_checks": [{"for": ["In:Mg:Zn = 3:1:2, in cells of 162 atoms, cooled at 30 K/ps", "In:Al:Zn = 3:1:2, in cells of 154 atoms, cooled at 30 K/ps", "In:Si:Zn = 3:1:2, in cells of 145 atoms, cooled at 30 K/ps", "In:Sn:Zn = 3:1:2, in cells of 145 atoms, cooled at 30 K/ps", "In:Hf:Zn = 3:1:2, in cells of 145 atoms, cooled at 30 K/ps"], "about": "Plane-wave PAW DFT, in periodic amorphous cells of 52 to 72 metal atoms that a learned potential quenched and r²SCAN relaxed. r²SCAN found the structures, and the hybrids are single points there. DD-PBE0 has 1/ε∞ of exact exchange, and HISS is a double range-separated hybrid. \"HSE06, relaxed\" is no single point, but has each structure converged again in HSE06. At each charge DFT relaxed starting structures about the site, and for a full shell that stayed there a learned potential proposed more. The lowest form at the site was taken, which needn't be the lowest in the cell. Where hops were searched, it then settled, step by step, into any lower minimum that it reaches with its electrons kept, either over less than 0.2 eV or, if that minimum is no hop away, by a way no higher than its lowest hop. Values are for the settled form unless they say otherwise. A vacancy lies at that O site of the perfect film which is left over when all O are matched to those by the least movement, so it can move while trapped electrons stay on some of the same metals. An ionised one often settles at another site, and its main level then includes that move. Annealing, which wasn't done, would let an ionised one find lower sites and the glass close up further about it, and so raise its levels. Where no other start held two electrons, some moved metals or an O by 1 to 3 Å to make room for them, and how fast such a form arises is unknown. A formation energy has the Fermi level at the conduction edge, counts O from ½O₂ and H from ½H₂ at rest, and has Kumagai and Oba's correction for a charge's images. A level (q/q′) is the Fermi level at which those charges tie. Levels are counted from the same method's conduction edge in the perfect cell, with its atoms at rest, so a negative one is in the gap and a positive one in the band. A site that has no such form, as one that traps nothing, has no value. Two sites of a cell that give the same values, as where they lead to one form, count once. The methods share their sites, so they can agree on a difference that is only the sites' scatter, and the margin is only about one standard error of a difference. A random sample of defects was repeated, across some tens of amorphous oxides of In or Sn with various other cations. From each method's conduction edge, 136 levels lay on average 0.53 eV higher in r²SCAN than in the RPA with G₀W₀'s edge, and 0.38 higher in HSE06 (20 and 14% of G₀W₀'s gap). DD-PBE0's and HISS's differed from the RPA's by 2 and 4% of it (root mean squares), though their gaps are 19 and 23% wider. None of those was a one-electron level, or that of a hydroxyl's own search. Shallow forms may ionise in a larger cell. Nothing that this method gives for defects in this film has been checked against measurements. Against six measured amorphous oxides with Sn or Mg, HSE06's gaps were on average 31% too narrow, and HISS's and DD-PBE0's 12 and 15% off (root mean squares). What follows is of the same method in oxides of In, Ga and Zn alone. We found no measured thermodynamic level or formation energy of this defect in an amorphous film, so those and their trends with composition are unchecked. In crystalline ZnO, each method makes the vacancy deep, with no stable +1 charge, as is observed. Its filled level's depth there was 32% (1.0 eV) less than its absorption peak's energy in HSE06, which misses our bar of 0.8 eV, and 9 to 11% less in DD-PBE0 and HISS. With no bar set, 53 neutral vacancies' filled levels in amorphous InGaZnO₄ were compared with the mean optical depths of states in two sorts of transistor, which were put down to vacancies only by comparison with DFT. On average HSE06's were 17 and 31% too shallow, DD-PBE0's 36 and 13% too deep, and HISS's within 15%. HSE06's gap of amorphous InGaZnO₄ is 21% under measured ones, and DD-PBE0's and HISS's are 8 to 9% over."}, {"for": ["In:Ga:Zn = 3:1:2, in cells of 168 atoms, cooled at 10 K/ps"], "about": "Plane-wave PAW DFT, in periodic amorphous cells of about 72 metal atoms that a learned potential quenched and r²SCAN relaxed. r²SCAN found the structures, and the hybrids are single points there. DD-PBE0 has 1/ε∞ of exact exchange, and HISS is a double range-separated hybrid. \"HSE06, relaxed\" is no single point, but has each structure converged again in HSE06. At each charge DFT relaxed starting structures about the site, and for a full shell that stayed there a learned potential proposed more. The lowest form at the site was taken, which needn't be the lowest in the cell. Where hops were searched, it then settled, step by step, into any lower minimum that it reaches with its electrons kept, either over less than 0.2 eV or, if that minimum is no hop away, by a way no higher than its lowest hop. Values are for the settled form unless they say otherwise. A vacancy lies at that O site of the perfect film which is left over when all O are matched to those by the least movement, so it can move while trapped electrons stay on some of the same metals. An ionised one often settles at another site, and its main level then includes that move. Annealing, which wasn't done, would let an ionised one find lower sites and the glass close up further about it, and so raise its levels. A formation energy has the Fermi level at the conduction edge, counts O from ½O₂ and H from ½H₂ at rest, and has Kumagai and Oba's correction for a charge's images. A level (q/q′) is the Fermi level at which those charges tie. Levels are counted from the same method's conduction edge in the perfect cell, with its atoms at rest, so a negative one is in the gap and a positive one in the band. A site that has no such form, as one that traps nothing, has no value. Two sites of a cell that give the same values, as where they lead to one form, count once. The methods share their sites, so they can agree on a difference that is only the sites' scatter, and the margin is only about one standard error of a difference. From each method's conduction edge, 29 levels lay on average 0.57 eV higher in r²SCAN than in the RPA with G₀W₀'s edge, and 0.40 higher in HSE06 (19 and 14% of G₀W₀'s gap). DD-PBE0's and HISS's differed from the RPA's by 2 and 5% of it (root mean squares), though their gaps are 17% wider. In a larger sample r²SCAN's offset from the RPA was about 60% greater in Ga₂O₃ than in In-rich films, and HSE06's 35% (from seven and eight levels), so both probably understate a fall in levels with Ga. Shallow forms may ionise in a larger cell, and are commonest in films with little Ga. We found no measured thermodynamic level or formation energy of this defect in an amorphous film, so those and their trends with composition are unchecked. In crystalline ZnO, each method makes the vacancy deep, with no stable +1 charge, as is observed. Its filled level's depth there was 32% (1.0 eV) less than its absorption peak's energy in HSE06, which misses our bar of 0.8 eV, and 9 to 11% less in DD-PBE0 and HISS. With no bar set, 53 neutral vacancies' filled levels in amorphous InGaZnO₄ were compared with the mean optical depths of states in two sorts of transistor, which were put down to vacancies only by comparison with DFT. On average HSE06's were 17 and 31% too shallow, DD-PBE0's 36 and 13% too deep, and HISS's within 15%. HSE06's gap of amorphous InGaZnO₄ is 21% under measured ones, and DD-PBE0's and HISS's are 8 to 9% over."}, {"for": ["In:W:Zn = 3:1:2, in cells of 155 atoms, cooled at 30 K/ps"], "about": "Plane-wave PAW DFT, in periodic amorphous cells of 52 to 72 metal atoms that a learned potential quenched and r²SCAN relaxed. r²SCAN found the structures, and the hybrids are single points there. DD-PBE0 has 1/ε∞ of exact exchange, and HISS is a double range-separated hybrid. \"HSE06, relaxed\" is no single point, but has each structure converged again in HSE06. At each charge DFT relaxed starting structures about the site, and for a full shell that stayed there a learned potential proposed more. The lowest form at the site was taken, which needn't be the lowest in the cell. Where hops were searched, it then settled, step by step, into any lower minimum that it reaches with its electrons kept, either over less than 0.2 eV or, if that minimum is no hop away, by a way no higher than its lowest hop. Values are for the settled form unless they say otherwise. No search was made for single electrons on one or two W ions, which r²SCAN may not hold. A vacancy lies at that O site of the perfect film which is left over when all O are matched to those by the least movement, so it can move while trapped electrons stay on some of the same metals. An ionised one often settles at another site, and its main level then includes that move. Annealing, which wasn't done, would let an ionised one find lower sites and the glass close up further about it, and so raise its levels. Where no other start held two electrons, some moved metals or an O by 1 to 3 Å to make room for them, and how fast such a form arises is unknown. A formation energy has the Fermi level at the conduction edge, counts O from ½O₂ and H from ½H₂ at rest, and has Kumagai and Oba's correction for a charge's images. A level (q/q′) is the Fermi level at which those charges tie. Levels are counted from the same method's conduction edge in the perfect cell, with its atoms at rest, so a negative one is in the gap and a positive one in the band. A site that has no such form, as one that traps nothing, has no value. Two sites of a cell that give the same values, as where they lead to one form, count once. The methods share their sites, so they can agree on a difference that is only the sites' scatter, and the margin is only about one standard error of a difference. A random sample of defects was repeated, across some tens of amorphous oxides of In or Sn with various other cations. From each method's conduction edge, 136 levels lay on average 0.53 eV higher in r²SCAN than in the RPA with G₀W₀'s edge, and 0.38 higher in HSE06 (20 and 14% of G₀W₀'s gap). DD-PBE0's and HISS's differed from the RPA's by 2 and 4% of it (root mean squares), though their gaps are 19 and 23% wider. None of those was a one-electron level, or that of a hydroxyl's own search. Shallow forms may ionise in a larger cell. Nothing that this method gives for defects in this film has been checked against measurements. Against six measured amorphous oxides with Sn or Mg, HSE06's gaps were on average 31% too narrow, and HISS's and DD-PBE0's 12 and 15% off (root mean squares). What follows is of the same method in oxides of In, Ga and Zn alone. We found no measured thermodynamic level or formation energy of this defect in an amorphous film, so those and their trends with composition are unchecked. In crystalline ZnO, each method makes the vacancy deep, with no stable +1 charge, as is observed. Its filled level's depth there was 32% (1.0 eV) less than its absorption peak's energy in HSE06, which misses our bar of 0.8 eV, and 9 to 11% less in DD-PBE0 and HISS. With no bar set, 53 neutral vacancies' filled levels in amorphous InGaZnO₄ were compared with the mean optical depths of states in two sorts of transistor, which were put down to vacancies only by comparison with DFT. On average HSE06's were 17 and 31% too shallow, DD-PBE0's 36 and 13% too deep, and HISS's within 15%. HSE06's gap of amorphous InGaZnO₄ is 21% under measured ones, and DD-PBE0's and HISS's are 8 to 9% over."}], "members": [{"member": "In:Mg:Zn = 3:1:2, in cells of 162 atoms, cooled at 30 K/ps", "note": "Over 9 of 12 sites, with a standard error of about 0.08. It leaves out the 1 at which r²SCAN traps nothing, and so is probably too deep for the film as a whole. At 2 of those 9 sites it rests on a form that is shallow in r²SCAN, with a filled level over the conduction edge or within 0.3 eV of it, and half or more of such forms ionised in a larger cell of an In–Ga–Zn oxide.", "r²SCAN": 0.31, "HSE06": 0.17, "DD-PBE0": -0.18, "HISS": -0.07, "HSE06, relaxed": 0.14}, {"member": "In:Al:Zn = 3:1:2, in cells of 154 atoms, cooled at 30 K/ps", "note": "Over 20 of 24 sites, with a standard error of about 0.08. At 3 of those 20 sites it rests on a form that is shallow in r²SCAN, with a filled level over the conduction edge or within 0.3 eV of it, and half or more of such forms ionised in a larger cell of an In–Ga–Zn oxide.", "r²SCAN": 0.25, "HSE06": 0.06, "DD-PBE0": -0.32, "HISS": -0.25, "HSE06, relaxed": 0.03}, {"member": "In:Ga:Zn = 3:1:2, in cells of 168 atoms, cooled at 10 K/ps", "note": "Over 24 of 28 sites, with a standard error of about 0.07. It leaves out the 4 at which r²SCAN traps nothing, and so is probably too deep for the film as a whole. At 8 of those 24 sites it rests on a form that is shallow in r²SCAN, with a filled level over the conduction edge or within 0.3 eV of it, and half or more of such forms ionised in a larger cell.", "r²SCAN": 0.35, "HSE06": 0.17, "DD-PBE0": -0.17, "HISS": -0.13, "HSE06, relaxed": 0.13}, {"member": "In:Si:Zn = 3:1:2, in cells of 145 atoms, cooled at 30 K/ps", "note": "Over 19 of 24 sites, with a standard error of about 0.13. It leaves out the 1 at which r²SCAN traps nothing, and so is probably too deep for the film as a whole. At 2 of those 19 sites it rests on a form that is shallow in r²SCAN, with a filled level over the conduction edge or within 0.3 eV of it, and half or more of such forms ionised in a larger cell of an In–Ga–Zn oxide.", "r²SCAN": 0.21, "HSE06": 0.0, "DD-PBE0": -0.42, "HISS": -0.32, "HSE06, relaxed": -0.03}, {"member": "In:Sn:Zn = 3:1:2, in cells of 145 atoms, cooled at 30 K/ps", "note": "Over 21 of 24 sites, with a standard error of about 0.05. It leaves out the 2 at which r²SCAN traps nothing, which probably lowers it. At 1 of the film's sites the form at charge 0 lies over 1 eV above another trap that its search found, and such sites raise the mean. At 8 of those 21 sites it rests on a form that is shallow in r²SCAN, with a filled level over the conduction edge or within 0.3 eV of it, and half or more of such forms ionised in a larger cell of an In–Ga–Zn oxide.", "r²SCAN": 0.39, "HSE06": 0.21, "DD-PBE0": -0.09, "HISS": -0.1}, {"member": "In:Hf:Zn = 3:1:2, in cells of 145 atoms, cooled at 30 K/ps", "note": "Over 19 of 24 sites, with a standard error of about 0.09. It leaves out the 1 at which r²SCAN traps nothing, which probably lowers it. At 2 of the film's sites the form at charge 0 lies over 1 eV above another trap that its search found, and such sites raise the mean. At 3 of those 19 sites it rests on a form that is shallow in r²SCAN, with a filled level over the conduction edge or within 0.3 eV of it, and half or more of such forms ionised in a larger cell of an In–Ga–Zn oxide.", "r²SCAN": 0.09, "HSE06": -0.1, "DD-PBE0": -0.42, "HISS": -0.4, "HSE06, relaxed": -0.13}, {"member": "In:W:Zn = 3:1:2, in cells of 155 atoms, cooled at 30 K/ps", "note": "Over 14 of 24 sites, with a standard error of about 0.09. At 1 of the film's sites the form at charge 0 lies over 1 eV above another trap that its search found, and such sites raise the mean.", "r²SCAN": -0.22, "HSE06": -0.45, "DD-PBE0": -0.8, "HISS": -0.77, "HSE06, relaxed": -0.48}], "agreement": {"margin": 0.19, "all methods": {"on_each_member's_sign": {"agree": 1, "disagree": 2, "too_close_to_tell": 4}, "on_each_pair's_order": {"agree": 9, "disagree": 0, "too_close_to_tell": 12}}, "HSE06 against r²SCAN": {"on_each_member's_sign": {"agree": 2, "disagree": 0, "too_close_to_tell": 5}, "on_each_pair's_order": {"agree": 9, "disagree": 0, "too_close_to_tell": 12}, "mean_difference": -0.189, "mean_absolute_difference_as_percent_of_the_mean_size": 72.5, "mean_absolute_difference_in_changes_between_members_as_percent_of_their_mean_size": 13.9}, "DD-PBE0 against r²SCAN": {"on_each_member's_sign": {"agree": 1, "disagree": 2, "too_close_to_tell": 4}, "on_each_pair's_order": {"agree": 9, "disagree": 0, "too_close_to_tell": 12}, "mean_difference": -0.54, "mean_absolute_difference_as_percent_of_the_mean_size": 207.7, "mean_absolute_difference_in_changes_between_members_as_percent_of_their_mean_size": 28.2}, "HISS against r²SCAN": {"on_each_member's_sign": {"agree": 1, "disagree": 2, "too_close_to_tell": 4}, "on_each_pair's_order": {"agree": 9, "disagree": 0, "too_close_to_tell": 12}, "mean_difference": -0.489, "mean_absolute_difference_as_percent_of_the_mean_size": 187.9, "mean_absolute_difference_in_changes_between_members_as_percent_of_their_mean_size": 25.3}, "HSE06, relaxed against r²SCAN": {"on_each_member's_sign": {"agree": 1, "disagree": 0, "too_close_to_tell": 5}, "on_each_pair's_order": {"agree": 7, "disagree": 0, "too_close_to_tell": 8}, "mean_difference": -0.222, "mean_absolute_difference_as_percent_of_the_mean_size": 93.0, "mean_absolute_difference_in_changes_between_members_as_percent_of_their_mean_size": 14.4}}}, {"quantity": "the mean over sites of the formation energy at charge +2, in eV", "methods_and_checks": [{"for": ["In:Mg:Zn = 3:1:2, in cells of 162 atoms, cooled at 30 K/ps", "In:Al:Zn = 3:1:2, in cells of 154 atoms, cooled at 30 K/ps", "In:Si:Zn = 3:1:2, in cells of 145 atoms, cooled at 30 K/ps", "In:Sn:Zn = 3:1:2, in cells of 145 atoms, cooled at 30 K/ps", "In:Hf:Zn = 3:1:2, in cells of 145 atoms, cooled at 30 K/ps"], "about": "Plane-wave PAW DFT, in periodic amorphous cells of 52 to 72 metal atoms that a learned potential quenched and r²SCAN relaxed. r²SCAN found the structures, and the hybrids are single points there. DD-PBE0 has 1/ε∞ of exact exchange, and HISS is a double range-separated hybrid. \"HSE06, relaxed\" is no single point, but has each structure converged again in HSE06. At each charge DFT relaxed starting structures about the site, and for a full shell that stayed there a learned potential proposed more. The lowest form at the site was taken, which needn't be the lowest in the cell. Where hops were searched, it then settled, step by step, into any lower minimum that it reaches with its electrons kept, either over less than 0.2 eV or, if that minimum is no hop away, by a way no higher than its lowest hop. Values are for the settled form unless they say otherwise. A vacancy lies at that O site of the perfect film which is left over when all O are matched to those by the least movement, so it can move while trapped electrons stay on some of the same metals. An ionised one often settles at another site, and its main level then includes that move. Annealing, which wasn't done, would let an ionised one find lower sites and the glass close up further about it, and so raise its levels. Where no other start held two electrons, some moved metals or an O by 1 to 3 Å to make room for them, and how fast such a form arises is unknown. A formation energy has the Fermi level at the conduction edge, counts O from ½O₂ and H from ½H₂ at rest, and has Kumagai and Oba's correction for a charge's images. A level (q/q′) is the Fermi level at which those charges tie. Levels are counted from the same method's conduction edge in the perfect cell, with its atoms at rest, so a negative one is in the gap and a positive one in the band. A site that has no such form, as one that traps nothing, has no value. Two sites of a cell that give the same values, as where they lead to one form, count once. The methods share their sites, so they can agree on a difference that is only the sites' scatter, and the margin is only about one standard error of a difference. A random sample of defects was repeated, across some tens of amorphous oxides of In or Sn with various other cations. From each method's conduction edge, 136 levels lay on average 0.53 eV higher in r²SCAN than in the RPA with G₀W₀'s edge, and 0.38 higher in HSE06 (20 and 14% of G₀W₀'s gap). DD-PBE0's and HISS's differed from the RPA's by 2 and 4% of it (root mean squares), though their gaps are 19 and 23% wider. None of those was a one-electron level, or that of a hydroxyl's own search. Shallow forms may ionise in a larger cell. Nothing that this method gives for defects in this film has been checked against measurements. Against six measured amorphous oxides with Sn or Mg, HSE06's gaps were on average 31% too narrow, and HISS's and DD-PBE0's 12 and 15% off (root mean squares). What follows is of the same method in oxides of In, Ga and Zn alone. We found no measured thermodynamic level or formation energy of this defect in an amorphous film, so those and their trends with composition are unchecked. In crystalline ZnO, each method makes the vacancy deep, with no stable +1 charge, as is observed. Its filled level's depth there was 32% (1.0 eV) less than its absorption peak's energy in HSE06, which misses our bar of 0.8 eV, and 9 to 11% less in DD-PBE0 and HISS. With no bar set, 53 neutral vacancies' filled levels in amorphous InGaZnO₄ were compared with the mean optical depths of states in two sorts of transistor, which were put down to vacancies only by comparison with DFT. On average HSE06's were 17 and 31% too shallow, DD-PBE0's 36 and 13% too deep, and HISS's within 15%. HSE06's gap of amorphous InGaZnO₄ is 21% under measured ones, and DD-PBE0's and HISS's are 8 to 9% over."}, {"for": ["In:Ga:Zn = 3:1:2, in cells of 168 atoms, cooled at 10 K/ps"], "about": "Plane-wave PAW DFT, in periodic amorphous cells of about 72 metal atoms that a learned potential quenched and r²SCAN relaxed. r²SCAN found the structures, and the hybrids are single points there. DD-PBE0 has 1/ε∞ of exact exchange, and HISS is a double range-separated hybrid. \"HSE06, relaxed\" is no single point, but has each structure converged again in HSE06. At each charge DFT relaxed starting structures about the site, and for a full shell that stayed there a learned potential proposed more. The lowest form at the site was taken, which needn't be the lowest in the cell. Where hops were searched, it then settled, step by step, into any lower minimum that it reaches with its electrons kept, either over less than 0.2 eV or, if that minimum is no hop away, by a way no higher than its lowest hop. Values are for the settled form unless they say otherwise. A vacancy lies at that O site of the perfect film which is left over when all O are matched to those by the least movement, so it can move while trapped electrons stay on some of the same metals. An ionised one often settles at another site, and its main level then includes that move. Annealing, which wasn't done, would let an ionised one find lower sites and the glass close up further about it, and so raise its levels. A formation energy has the Fermi level at the conduction edge, counts O from ½O₂ and H from ½H₂ at rest, and has Kumagai and Oba's correction for a charge's images. A level (q/q′) is the Fermi level at which those charges tie. Levels are counted from the same method's conduction edge in the perfect cell, with its atoms at rest, so a negative one is in the gap and a positive one in the band. A site that has no such form, as one that traps nothing, has no value. Two sites of a cell that give the same values, as where they lead to one form, count once. The methods share their sites, so they can agree on a difference that is only the sites' scatter, and the margin is only about one standard error of a difference. From each method's conduction edge, 29 levels lay on average 0.57 eV higher in r²SCAN than in the RPA with G₀W₀'s edge, and 0.40 higher in HSE06 (19 and 14% of G₀W₀'s gap). DD-PBE0's and HISS's differed from the RPA's by 2 and 5% of it (root mean squares), though their gaps are 17% wider. In a larger sample r²SCAN's offset from the RPA was about 60% greater in Ga₂O₃ than in In-rich films, and HSE06's 35% (from seven and eight levels), so both probably understate a fall in levels with Ga. Shallow forms may ionise in a larger cell, and are commonest in films with little Ga. We found no measured thermodynamic level or formation energy of this defect in an amorphous film, so those and their trends with composition are unchecked. In crystalline ZnO, each method makes the vacancy deep, with no stable +1 charge, as is observed. Its filled level's depth there was 32% (1.0 eV) less than its absorption peak's energy in HSE06, which misses our bar of 0.8 eV, and 9 to 11% less in DD-PBE0 and HISS. With no bar set, 53 neutral vacancies' filled levels in amorphous InGaZnO₄ were compared with the mean optical depths of states in two sorts of transistor, which were put down to vacancies only by comparison with DFT. On average HSE06's were 17 and 31% too shallow, DD-PBE0's 36 and 13% too deep, and HISS's within 15%. HSE06's gap of amorphous InGaZnO₄ is 21% under measured ones, and DD-PBE0's and HISS's are 8 to 9% over."}, {"for": ["In:W:Zn = 3:1:2, in cells of 155 atoms, cooled at 30 K/ps"], "about": "Plane-wave PAW DFT, in periodic amorphous cells of 52 to 72 metal atoms that a learned potential quenched and r²SCAN relaxed. r²SCAN found the structures, and the hybrids are single points there. DD-PBE0 has 1/ε∞ of exact exchange, and HISS is a double range-separated hybrid. \"HSE06, relaxed\" is no single point, but has each structure converged again in HSE06. At each charge DFT relaxed starting structures about the site, and for a full shell that stayed there a learned potential proposed more. The lowest form at the site was taken, which needn't be the lowest in the cell. Where hops were searched, it then settled, step by step, into any lower minimum that it reaches with its electrons kept, either over less than 0.2 eV or, if that minimum is no hop away, by a way no higher than its lowest hop. Values are for the settled form unless they say otherwise. No search was made for single electrons on one or two W ions, which r²SCAN may not hold. A vacancy lies at that O site of the perfect film which is left over when all O are matched to those by the least movement, so it can move while trapped electrons stay on some of the same metals. An ionised one often settles at another site, and its main level then includes that move. Annealing, which wasn't done, would let an ionised one find lower sites and the glass close up further about it, and so raise its levels. Where no other start held two electrons, some moved metals or an O by 1 to 3 Å to make room for them, and how fast such a form arises is unknown. A formation energy has the Fermi level at the conduction edge, counts O from ½O₂ and H from ½H₂ at rest, and has Kumagai and Oba's correction for a charge's images. A level (q/q′) is the Fermi level at which those charges tie. Levels are counted from the same method's conduction edge in the perfect cell, with its atoms at rest, so a negative one is in the gap and a positive one in the band. A site that has no such form, as one that traps nothing, has no value. Two sites of a cell that give the same values, as where they lead to one form, count once. The methods share their sites, so they can agree on a difference that is only the sites' scatter, and the margin is only about one standard error of a difference. A random sample of defects was repeated, across some tens of amorphous oxides of In or Sn with various other cations. From each method's conduction edge, 136 levels lay on average 0.53 eV higher in r²SCAN than in the RPA with G₀W₀'s edge, and 0.38 higher in HSE06 (20 and 14% of G₀W₀'s gap). DD-PBE0's and HISS's differed from the RPA's by 2 and 4% of it (root mean squares), though their gaps are 19 and 23% wider. None of those was a one-electron level, or that of a hydroxyl's own search. Shallow forms may ionise in a larger cell. Nothing that this method gives for defects in this film has been checked against measurements. Against six measured amorphous oxides with Sn or Mg, HSE06's gaps were on average 31% too narrow, and HISS's and DD-PBE0's 12 and 15% off (root mean squares). What follows is of the same method in oxides of In, Ga and Zn alone. We found no measured thermodynamic level or formation energy of this defect in an amorphous film, so those and their trends with composition are unchecked. In crystalline ZnO, each method makes the vacancy deep, with no stable +1 charge, as is observed. Its filled level's depth there was 32% (1.0 eV) less than its absorption peak's energy in HSE06, which misses our bar of 0.8 eV, and 9 to 11% less in DD-PBE0 and HISS. With no bar set, 53 neutral vacancies' filled levels in amorphous InGaZnO₄ were compared with the mean optical depths of states in two sorts of transistor, which were put down to vacancies only by comparison with DFT. On average HSE06's were 17 and 31% too shallow, DD-PBE0's 36 and 13% too deep, and HISS's within 15%. HSE06's gap of amorphous InGaZnO₄ is 21% under measured ones, and DD-PBE0's and HISS's are 8 to 9% over."}], "members": [{"member": "In:Mg:Zn = 3:1:2, in cells of 162 atoms, cooled at 30 K/ps", "note": "Over 12 of 12 sites, with a standard error of about 0.22.", "r²SCAN": 2.36, "HSE06": 2.42, "DD-PBE0": 3.16, "HISS": 3.34, "HSE06, relaxed": 2.5}, {"member": "In:Al:Zn = 3:1:2, in cells of 154 atoms, cooled at 30 K/ps", "note": "Over 23 of 24 sites, with a standard error of about 0.15.", "r²SCAN": 2.86, "HSE06": 2.99, "DD-PBE0": 3.82, "HISS": 4.04, "HSE06, relaxed": 3.05}, {"member": "In:Ga:Zn = 3:1:2, in cells of 168 atoms, cooled at 10 K/ps", "note": "Over 27 of 28 sites, with a standard error of about 0.12.", "r²SCAN": 2.45, "HSE06": 2.58, "DD-PBE0": 3.28, "HISS": 3.6, "HSE06, relaxed": 2.65}, {"member": "In:Si:Zn = 3:1:2, in cells of 145 atoms, cooled at 30 K/ps", "note": "Over 21 of 24 sites, with a standard error of about 0.14.", "r²SCAN": 2.84, "HSE06": 2.98, "DD-PBE0": 3.87, "HISS": 3.96, "HSE06, relaxed": 3.05}, {"member": "In:Sn:Zn = 3:1:2, in cells of 145 atoms, cooled at 30 K/ps", "note": "Over 22 of 24 sites, with a standard error of about 0.11.", "r²SCAN": 2.03, "HSE06": 2.15, "DD-PBE0": 2.78, "HISS": 3.23, "HSE06, relaxed": 2.22}, {"member": "In:Hf:Zn = 3:1:2, in cells of 145 atoms, cooled at 30 K/ps", "note": "Over 22 of 24 sites, with a standard error of about 0.13.", "r²SCAN": 3.01, "HSE06": 3.12, "DD-PBE0": 3.77, "HISS": 4.12, "HSE06, relaxed": 3.17}, {"member": "In:W:Zn = 3:1:2, in cells of 155 atoms, cooled at 30 K/ps", "note": "Over 23 of 24 sites, with a standard error of about 0.11.", "r²SCAN": 3.57, "HSE06": 3.77, "DD-PBE0": 4.47, "HISS": 4.75, "HSE06, relaxed": 3.82}], "agreement": {"margin": 0.31, "all methods": {"on_each_member's_sign": {"agree": 7, "disagree": 0}, "on_each_pair's_order": {"agree": 16, "disagree": 0, "too_close_to_tell": 5}}, "HSE06 against r²SCAN": {"on_each_member's_sign": {"agree": 7, "disagree": 0}, "on_each_pair's_order": {"agree": 16, "disagree": 0, "too_close_to_tell": 5}, "mean_difference": 0.127, "mean_absolute_difference_as_percent_of_the_mean_size": 4.7, "mean_absolute_difference_in_changes_between_members_as_percent_of_their_mean_size": 7.7}, "DD-PBE0 against r²SCAN": {"on_each_member's_sign": {"agree": 7, "disagree": 0}, "on_each_pair's_order": {"agree": 17, "disagree": 0, "too_close_to_tell": 4}, "mean_difference": 0.861, "mean_absolute_difference_as_percent_of_the_mean_size": 31.5, "mean_absolute_difference_in_changes_between_members_as_percent_of_their_mean_size": 21.2}, "HISS against r²SCAN": {"on_each_member's_sign": {"agree": 7, "disagree": 0}, "on_each_pair's_order": {"agree": 16, "disagree": 0, "too_close_to_tell": 5}, "mean_difference": 1.13, "mean_absolute_difference_as_percent_of_the_mean_size": 41.4, "mean_absolute_difference_in_changes_between_members_as_percent_of_their_mean_size": 13.6}, "HSE06, relaxed against r²SCAN": {"on_each_member's_sign": {"agree": 7, "disagree": 0}, "on_each_pair's_order": {"agree": 16, "disagree": 0, "too_close_to_tell": 5}, "mean_difference": 0.191, "mean_absolute_difference_as_percent_of_the_mean_size": 7.0, "mean_absolute_difference_in_changes_between_members_as_percent_of_their_mean_size": 7.0}}}, {"quantity": "the mean over sites of the formation energy at charge 0, in eV", "methods_and_checks": [{"for": ["In:Mg:Zn = 3:1:2, in cells of 162 atoms, cooled at 30 K/ps", "In:Al:Zn = 3:1:2, in cells of 154 atoms, cooled at 30 K/ps", "In:Si:Zn = 3:1:2, in cells of 145 atoms, cooled at 30 K/ps", "In:Sn:Zn = 3:1:2, in cells of 145 atoms, cooled at 30 K/ps", "In:Hf:Zn = 3:1:2, in cells of 145 atoms, cooled at 30 K/ps"], "about": "Plane-wave PAW DFT, in periodic amorphous cells of 52 to 72 metal atoms that a learned potential quenched and r²SCAN relaxed. r²SCAN found the structures, and the hybrids are single points there. DD-PBE0 has 1/ε∞ of exact exchange, and HISS is a double range-separated hybrid. \"HSE06, relaxed\" is no single point, but has each structure converged again in HSE06. At each charge DFT relaxed starting structures about the site, and for a full shell that stayed there a learned potential proposed more. The lowest form at the site was taken, which needn't be the lowest in the cell. Where hops were searched, it then settled, step by step, into any lower minimum that it reaches with its electrons kept, either over less than 0.2 eV or, if that minimum is no hop away, by a way no higher than its lowest hop. Values are for the settled form unless they say otherwise. A vacancy lies at that O site of the perfect film which is left over when all O are matched to those by the least movement, so it can move while trapped electrons stay on some of the same metals. An ionised one often settles at another site, and its main level then includes that move. Annealing, which wasn't done, would let an ionised one find lower sites and the glass close up further about it, and so raise its levels. Where no other start held two electrons, some moved metals or an O by 1 to 3 Å to make room for them, and how fast such a form arises is unknown. A formation energy has the Fermi level at the conduction edge, counts O from ½O₂ and H from ½H₂ at rest, and has Kumagai and Oba's correction for a charge's images. A level (q/q′) is the Fermi level at which those charges tie. Levels are counted from the same method's conduction edge in the perfect cell, with its atoms at rest, so a negative one is in the gap and a positive one in the band. A site that has no such form, as one that traps nothing, has no value. Two sites of a cell that give the same values, as where they lead to one form, count once. The methods share their sites, so they can agree on a difference that is only the sites' scatter, and the margin is only about one standard error of a difference. A random sample of defects was repeated, across some tens of amorphous oxides of In or Sn with various other cations. From each method's conduction edge, 136 levels lay on average 0.53 eV higher in r²SCAN than in the RPA with G₀W₀'s edge, and 0.38 higher in HSE06 (20 and 14% of G₀W₀'s gap). DD-PBE0's and HISS's differed from the RPA's by 2 and 4% of it (root mean squares), though their gaps are 19 and 23% wider. None of those was a one-electron level, or that of a hydroxyl's own search. Shallow forms may ionise in a larger cell. Nothing that this method gives for defects in this film has been checked against measurements. Against six measured amorphous oxides with Sn or Mg, HSE06's gaps were on average 31% too narrow, and HISS's and DD-PBE0's 12 and 15% off (root mean squares). What follows is of the same method in oxides of In, Ga and Zn alone. We found no measured thermodynamic level or formation energy of this defect in an amorphous film, so those and their trends with composition are unchecked. In crystalline ZnO, each method makes the vacancy deep, with no stable +1 charge, as is observed. Its filled level's depth there was 32% (1.0 eV) less than its absorption peak's energy in HSE06, which misses our bar of 0.8 eV, and 9 to 11% less in DD-PBE0 and HISS. With no bar set, 53 neutral vacancies' filled levels in amorphous InGaZnO₄ were compared with the mean optical depths of states in two sorts of transistor, which were put down to vacancies only by comparison with DFT. On average HSE06's were 17 and 31% too shallow, DD-PBE0's 36 and 13% too deep, and HISS's within 15%. HSE06's gap of amorphous InGaZnO₄ is 21% under measured ones, and DD-PBE0's and HISS's are 8 to 9% over."}, {"for": ["In:Ga:Zn = 3:1:2, in cells of 168 atoms, cooled at 10 K/ps"], "about": "Plane-wave PAW DFT, in periodic amorphous cells of about 72 metal atoms that a learned potential quenched and r²SCAN relaxed. r²SCAN found the structures, and the hybrids are single points there. DD-PBE0 has 1/ε∞ of exact exchange, and HISS is a double range-separated hybrid. \"HSE06, relaxed\" is no single point, but has each structure converged again in HSE06. At each charge DFT relaxed starting structures about the site, and for a full shell that stayed there a learned potential proposed more. The lowest form at the site was taken, which needn't be the lowest in the cell. Where hops were searched, it then settled, step by step, into any lower minimum that it reaches with its electrons kept, either over less than 0.2 eV or, if that minimum is no hop away, by a way no higher than its lowest hop. Values are for the settled form unless they say otherwise. A vacancy lies at that O site of the perfect film which is left over when all O are matched to those by the least movement, so it can move while trapped electrons stay on some of the same metals. An ionised one often settles at another site, and its main level then includes that move. Annealing, which wasn't done, would let an ionised one find lower sites and the glass close up further about it, and so raise its levels. A formation energy has the Fermi level at the conduction edge, counts O from ½O₂ and H from ½H₂ at rest, and has Kumagai and Oba's correction for a charge's images. A level (q/q′) is the Fermi level at which those charges tie. Levels are counted from the same method's conduction edge in the perfect cell, with its atoms at rest, so a negative one is in the gap and a positive one in the band. A site that has no such form, as one that traps nothing, has no value. Two sites of a cell that give the same values, as where they lead to one form, count once. The methods share their sites, so they can agree on a difference that is only the sites' scatter, and the margin is only about one standard error of a difference. From each method's conduction edge, 29 levels lay on average 0.57 eV higher in r²SCAN than in the RPA with G₀W₀'s edge, and 0.40 higher in HSE06 (19 and 14% of G₀W₀'s gap). DD-PBE0's and HISS's differed from the RPA's by 2 and 5% of it (root mean squares), though their gaps are 17% wider. In a larger sample r²SCAN's offset from the RPA was about 60% greater in Ga₂O₃ than in In-rich films, and HSE06's 35% (from seven and eight levels), so both probably understate a fall in levels with Ga. Shallow forms may ionise in a larger cell, and are commonest in films with little Ga. We found no measured thermodynamic level or formation energy of this defect in an amorphous film, so those and their trends with composition are unchecked. In crystalline ZnO, each method makes the vacancy deep, with no stable +1 charge, as is observed. Its filled level's depth there was 32% (1.0 eV) less than its absorption peak's energy in HSE06, which misses our bar of 0.8 eV, and 9 to 11% less in DD-PBE0 and HISS. With no bar set, 53 neutral vacancies' filled levels in amorphous InGaZnO₄ were compared with the mean optical depths of states in two sorts of transistor, which were put down to vacancies only by comparison with DFT. On average HSE06's were 17 and 31% too shallow, DD-PBE0's 36 and 13% too deep, and HISS's within 15%. HSE06's gap of amorphous InGaZnO₄ is 21% under measured ones, and DD-PBE0's and HISS's are 8 to 9% over."}, {"for": ["In:W:Zn = 3:1:2, in cells of 155 atoms, cooled at 30 K/ps"], "about": "Plane-wave PAW DFT, in periodic amorphous cells of 52 to 72 metal atoms that a learned potential quenched and r²SCAN relaxed. r²SCAN found the structures, and the hybrids are single points there. DD-PBE0 has 1/ε∞ of exact exchange, and HISS is a double range-separated hybrid. \"HSE06, relaxed\" is no single point, but has each structure converged again in HSE06. At each charge DFT relaxed starting structures about the site, and for a full shell that stayed there a learned potential proposed more. The lowest form at the site was taken, which needn't be the lowest in the cell. Where hops were searched, it then settled, step by step, into any lower minimum that it reaches with its electrons kept, either over less than 0.2 eV or, if that minimum is no hop away, by a way no higher than its lowest hop. Values are for the settled form unless they say otherwise. No search was made for single electrons on one or two W ions, which r²SCAN may not hold. A vacancy lies at that O site of the perfect film which is left over when all O are matched to those by the least movement, so it can move while trapped electrons stay on some of the same metals. An ionised one often settles at another site, and its main level then includes that move. Annealing, which wasn't done, would let an ionised one find lower sites and the glass close up further about it, and so raise its levels. Where no other start held two electrons, some moved metals or an O by 1 to 3 Å to make room for them, and how fast such a form arises is unknown. A formation energy has the Fermi level at the conduction edge, counts O from ½O₂ and H from ½H₂ at rest, and has Kumagai and Oba's correction for a charge's images. A level (q/q′) is the Fermi level at which those charges tie. Levels are counted from the same method's conduction edge in the perfect cell, with its atoms at rest, so a negative one is in the gap and a positive one in the band. A site that has no such form, as one that traps nothing, has no value. Two sites of a cell that give the same values, as where they lead to one form, count once. The methods share their sites, so they can agree on a difference that is only the sites' scatter, and the margin is only about one standard error of a difference. A random sample of defects was repeated, across some tens of amorphous oxides of In or Sn with various other cations. From each method's conduction edge, 136 levels lay on average 0.53 eV higher in r²SCAN than in the RPA with G₀W₀'s edge, and 0.38 higher in HSE06 (20 and 14% of G₀W₀'s gap). DD-PBE0's and HISS's differed from the RPA's by 2 and 4% of it (root mean squares), though their gaps are 19 and 23% wider. None of those was a one-electron level, or that of a hydroxyl's own search. Shallow forms may ionise in a larger cell. Nothing that this method gives for defects in this film has been checked against measurements. Against six measured amorphous oxides with Sn or Mg, HSE06's gaps were on average 31% too narrow, and HISS's and DD-PBE0's 12 and 15% off (root mean squares). What follows is of the same method in oxides of In, Ga and Zn alone. We found no measured thermodynamic level or formation energy of this defect in an amorphous film, so those and their trends with composition are unchecked. In crystalline ZnO, each method makes the vacancy deep, with no stable +1 charge, as is observed. Its filled level's depth there was 32% (1.0 eV) less than its absorption peak's energy in HSE06, which misses our bar of 0.8 eV, and 9 to 11% less in DD-PBE0 and HISS. With no bar set, 53 neutral vacancies' filled levels in amorphous InGaZnO₄ were compared with the mean optical depths of states in two sorts of transistor, which were put down to vacancies only by comparison with DFT. On average HSE06's were 17 and 31% too shallow, DD-PBE0's 36 and 13% too deep, and HISS's within 15%. HSE06's gap of amorphous InGaZnO₄ is 21% under measured ones, and DD-PBE0's and HISS's are 8 to 9% over."}], "members": [{"member": "In:Mg:Zn = 3:1:2, in cells of 162 atoms, cooled at 30 K/ps", "note": "Over 11 of 12 sites, with a standard error of about 0.13. At 2 of those 11 sites it rests on a form that is shallow in r²SCAN, with a filled level over the conduction edge or within 0.3 eV of it, and half or more of such forms ionised in a larger cell of an In–Ga–Zn oxide.", "r²SCAN": 3.44, "HSE06": 3.19, "DD-PBE0": 3.23, "HISS": 3.59, "HSE06, relaxed": 3.19}, {"member": "In:Al:Zn = 3:1:2, in cells of 154 atoms, cooled at 30 K/ps", "note": "Over 22 of 24 sites, with a standard error of about 0.18. At 4 of those 22 sites it rests on a form that is shallow in r²SCAN, with a filled level over the conduction edge or within 0.3 eV of it, and half or more of such forms ionised in a larger cell of an In–Ga–Zn oxide.", "r²SCAN": 3.83, "HSE06": 3.58, "DD-PBE0": 3.64, "HISS": 4.01, "HSE06, relaxed": 3.58}, {"member": "In:Ga:Zn = 3:1:2, in cells of 168 atoms, cooled at 10 K/ps", "note": "Over 24 of 28 sites, with a standard error of about 0.08. At 8 of those 24 sites it rests on a form that is shallow in r²SCAN, with a filled level over the conduction edge or within 0.3 eV of it, and half or more of such forms ionised in a larger cell.", "r²SCAN": 3.51, "HSE06": 3.28, "DD-PBE0": 3.32, "HISS": 3.73, "HSE06, relaxed": 3.28}, {"member": "In:Si:Zn = 3:1:2, in cells of 145 atoms, cooled at 30 K/ps", "note": "Over 21 of 24 sites, with a standard error of about 0.16. At 2 of those 21 sites it rests on a form that is shallow in r²SCAN, with a filled level over the conduction edge or within 0.3 eV of it, and half or more of such forms ionised in a larger cell of an In–Ga–Zn oxide.", "r²SCAN": 3.67, "HSE06": 3.43, "DD-PBE0": 3.49, "HISS": 3.83, "HSE06, relaxed": 3.43}, {"member": "In:Sn:Zn = 3:1:2, in cells of 145 atoms, cooled at 30 K/ps", "note": "Over 21 of 24 sites, with a standard error of about 0.09. At 1 of the film's sites the form at charge 0 lies over 1 eV above another trap that its search found, and such sites raise the mean. At 9 of those 21 sites it rests on a form that is shallow in r²SCAN, with a filled level over the conduction edge or within 0.3 eV of it, and half or more of such forms ionised in a larger cell of an In–Ga–Zn oxide.", "r²SCAN": 3.36, "HSE06": 3.15, "DD-PBE0": 3.18, "HISS": 3.66, "HSE06, relaxed": 3.15}, {"member": "In:Hf:Zn = 3:1:2, in cells of 145 atoms, cooled at 30 K/ps", "note": "Over 22 of 24 sites, with a standard error of about 0.16. At 2 of the film's sites the form at charge 0 lies over 1 eV above another trap that its search found, and such sites raise the mean. At 3 of those 22 sites it rests on a form that is shallow in r²SCAN, with a filled level over the conduction edge or within 0.3 eV of it, and half or more of such forms ionised in a larger cell of an In–Ga–Zn oxide.", "r²SCAN": 3.99, "HSE06": 3.73, "DD-PBE0": 3.75, "HISS": 4.18, "HSE06, relaxed": 3.72}, {"member": "In:W:Zn = 3:1:2, in cells of 155 atoms, cooled at 30 K/ps", "note": "Over 21 of 24 sites, with a standard error of about 0.10. At 1 of the film's sites the form at charge 0 lies over 1 eV above another trap that its search found, and such sites raise the mean. At 1 of those 21 sites it rests on a form that is shallow in r²SCAN, with a filled level over the conduction edge or within 0.3 eV of it, and half or more of such forms ionised in a larger cell of an In–Ga–Zn oxide.", "r²SCAN": 3.61, "HSE06": 3.36, "DD-PBE0": 3.38, "HISS": 3.73, "HSE06, relaxed": 3.36}], "agreement": {"margin": 0.25, "all methods": {"on_each_member's_sign": {"agree": 7, "disagree": 0}, "on_each_pair's_order": {"agree": 8, "disagree": 0, "too_close_to_tell": 13}}, "HSE06 against r²SCAN": {"on_each_member's_sign": {"agree": 7, "disagree": 0}, "on_each_pair's_order": {"agree": 9, "disagree": 0, "too_close_to_tell": 12}, "mean_difference": -0.241, "mean_absolute_difference_as_percent_of_the_mean_size": 6.7, "mean_absolute_difference_in_changes_between_members_as_percent_of_their_mean_size": 7.1}, "DD-PBE0 against r²SCAN": {"on_each_member's_sign": {"agree": 7, "disagree": 0}, "on_each_pair's_order": {"agree": 9, "disagree": 0, "too_close_to_tell": 12}, "mean_difference": -0.203, "mean_absolute_difference_as_percent_of_the_mean_size": 5.6, "mean_absolute_difference_in_changes_between_members_as_percent_of_their_mean_size": 10.6}, "HISS against r²SCAN": {"on_each_member's_sign": {"agree": 7, "disagree": 0}, "on_each_pair's_order": {"agree": 8, "disagree": 0, "too_close_to_tell": 13}, "mean_difference": 0.189, "mean_absolute_difference_as_percent_of_the_mean_size": 5.2, "mean_absolute_difference_in_changes_between_members_as_percent_of_their_mean_size": 25.1}, "HSE06, relaxed against r²SCAN": {"on_each_member's_sign": {"agree": 7, "disagree": 0}, "on_each_pair's_order": {"agree": 9, "disagree": 0, "too_close_to_tell": 12}, "mean_difference": -0.243, "mean_absolute_difference_as_percent_of_the_mean_size": 6.7, "mean_absolute_difference_in_changes_between_members_as_percent_of_their_mean_size": 8.1}}}, {"quantity": "the mean over sites of the trapped electrons' Kohn–Sham level, where it's the highest filled one, at charge 0, from the conduction edge, in eV", "methods_and_checks": [{"for": ["In:Mg:Zn = 3:1:2, in cells of 162 atoms, cooled at 30 K/ps", "In:Al:Zn = 3:1:2, in cells of 154 atoms, cooled at 30 K/ps", "In:Si:Zn = 3:1:2, in cells of 145 atoms, cooled at 30 K/ps", "In:Sn:Zn = 3:1:2, in cells of 145 atoms, cooled at 30 K/ps", "In:Hf:Zn = 3:1:2, in cells of 145 atoms, cooled at 30 K/ps"], "about": "Plane-wave PAW DFT, in periodic amorphous cells of 52 to 72 metal atoms that a learned potential quenched and r²SCAN relaxed. r²SCAN found the structures, and the hybrids are single points there. DD-PBE0 has 1/ε∞ of exact exchange, and HISS is a double range-separated hybrid. \"HSE06, relaxed\" is no single point, but has each structure converged again in HSE06. At each charge DFT relaxed starting structures about the site, and for a full shell that stayed there a learned potential proposed more. The lowest form at the site was taken, which needn't be the lowest in the cell. Where hops were searched, it then settled, step by step, into any lower minimum that it reaches with its electrons kept, either over less than 0.2 eV or, if that minimum is no hop away, by a way no higher than its lowest hop. Values are for the settled form unless they say otherwise. A vacancy lies at that O site of the perfect film which is left over when all O are matched to those by the least movement, so it can move while trapped electrons stay on some of the same metals. An ionised one often settles at another site, and its main level then includes that move. Annealing, which wasn't done, would let an ionised one find lower sites and the glass close up further about it, and so raise its levels. Where no other start held two electrons, some moved metals or an O by 1 to 3 Å to make room for them, and how fast such a form arises is unknown. A formation energy has the Fermi level at the conduction edge, counts O from ½O₂ and H from ½H₂ at rest, and has Kumagai and Oba's correction for a charge's images. A level (q/q′) is the Fermi level at which those charges tie. Levels are counted from the same method's conduction edge in the perfect cell, with its atoms at rest, so a negative one is in the gap and a positive one in the band. A site that has no such form, as one that traps nothing, has no value. Two sites of a cell that give the same values, as where they lead to one form, count once. The methods share their sites, so they can agree on a difference that is only the sites' scatter, and the margin is only about one standard error of a difference. A random sample of defects was repeated, across some tens of amorphous oxides of In or Sn with various other cations. From each method's conduction edge, 136 levels lay on average 0.53 eV higher in r²SCAN than in the RPA with G₀W₀'s edge, and 0.38 higher in HSE06 (20 and 14% of G₀W₀'s gap). DD-PBE0's and HISS's differed from the RPA's by 2 and 4% of it (root mean squares), though their gaps are 19 and 23% wider. None of those was a one-electron level, or that of a hydroxyl's own search. Shallow forms may ionise in a larger cell. Nothing that this method gives for defects in this film has been checked against measurements. Against six measured amorphous oxides with Sn or Mg, HSE06's gaps were on average 31% too narrow, and HISS's and DD-PBE0's 12 and 15% off (root mean squares). What follows is of the same method in oxides of In, Ga and Zn alone. We found no measured thermodynamic level or formation energy of this defect in an amorphous film, so those and their trends with composition are unchecked. In crystalline ZnO, each method makes the vacancy deep, with no stable +1 charge, as is observed. Its filled level's depth there was 32% (1.0 eV) less than its absorption peak's energy in HSE06, which misses our bar of 0.8 eV, and 9 to 11% less in DD-PBE0 and HISS. With no bar set, 53 neutral vacancies' filled levels in amorphous InGaZnO₄ were compared with the mean optical depths of states in two sorts of transistor, which were put down to vacancies only by comparison with DFT. On average HSE06's were 17 and 31% too shallow, DD-PBE0's 36 and 13% too deep, and HISS's within 15%. HSE06's gap of amorphous InGaZnO₄ is 21% under measured ones, and DD-PBE0's and HISS's are 8 to 9% over."}, {"for": ["In:Ga:Zn = 3:1:2, in cells of 168 atoms, cooled at 10 K/ps"], "about": "Plane-wave PAW DFT, in periodic amorphous cells of about 72 metal atoms that a learned potential quenched and r²SCAN relaxed. r²SCAN found the structures, and the hybrids are single points there. DD-PBE0 has 1/ε∞ of exact exchange, and HISS is a double range-separated hybrid. \"HSE06, relaxed\" is no single point, but has each structure converged again in HSE06. At each charge DFT relaxed starting structures about the site, and for a full shell that stayed there a learned potential proposed more. The lowest form at the site was taken, which needn't be the lowest in the cell. Where hops were searched, it then settled, step by step, into any lower minimum that it reaches with its electrons kept, either over less than 0.2 eV or, if that minimum is no hop away, by a way no higher than its lowest hop. Values are for the settled form unless they say otherwise. A vacancy lies at that O site of the perfect film which is left over when all O are matched to those by the least movement, so it can move while trapped electrons stay on some of the same metals. An ionised one often settles at another site, and its main level then includes that move. Annealing, which wasn't done, would let an ionised one find lower sites and the glass close up further about it, and so raise its levels. A formation energy has the Fermi level at the conduction edge, counts O from ½O₂ and H from ½H₂ at rest, and has Kumagai and Oba's correction for a charge's images. A level (q/q′) is the Fermi level at which those charges tie. Levels are counted from the same method's conduction edge in the perfect cell, with its atoms at rest, so a negative one is in the gap and a positive one in the band. A site that has no such form, as one that traps nothing, has no value. Two sites of a cell that give the same values, as where they lead to one form, count once. The methods share their sites, so they can agree on a difference that is only the sites' scatter, and the margin is only about one standard error of a difference. From each method's conduction edge, 29 levels lay on average 0.57 eV higher in r²SCAN than in the RPA with G₀W₀'s edge, and 0.40 higher in HSE06 (19 and 14% of G₀W₀'s gap). DD-PBE0's and HISS's differed from the RPA's by 2 and 5% of it (root mean squares), though their gaps are 17% wider. In a larger sample r²SCAN's offset from the RPA was about 60% greater in Ga₂O₃ than in In-rich films, and HSE06's 35% (from seven and eight levels), so both probably understate a fall in levels with Ga. Shallow forms may ionise in a larger cell, and are commonest in films with little Ga. We found no measured thermodynamic level or formation energy of this defect in an amorphous film, so those and their trends with composition are unchecked. In crystalline ZnO, each method makes the vacancy deep, with no stable +1 charge, as is observed. Its filled level's depth there was 32% (1.0 eV) less than its absorption peak's energy in HSE06, which misses our bar of 0.8 eV, and 9 to 11% less in DD-PBE0 and HISS. With no bar set, 53 neutral vacancies' filled levels in amorphous InGaZnO₄ were compared with the mean optical depths of states in two sorts of transistor, which were put down to vacancies only by comparison with DFT. On average HSE06's were 17 and 31% too shallow, DD-PBE0's 36 and 13% too deep, and HISS's within 15%. HSE06's gap of amorphous InGaZnO₄ is 21% under measured ones, and DD-PBE0's and HISS's are 8 to 9% over."}, {"for": ["In:W:Zn = 3:1:2, in cells of 155 atoms, cooled at 30 K/ps"], "about": "Plane-wave PAW DFT, in periodic amorphous cells of 52 to 72 metal atoms that a learned potential quenched and r²SCAN relaxed. r²SCAN found the structures, and the hybrids are single points there. DD-PBE0 has 1/ε∞ of exact exchange, and HISS is a double range-separated hybrid. \"HSE06, relaxed\" is no single point, but has each structure converged again in HSE06. At each charge DFT relaxed starting structures about the site, and for a full shell that stayed there a learned potential proposed more. The lowest form at the site was taken, which needn't be the lowest in the cell. Where hops were searched, it then settled, step by step, into any lower minimum that it reaches with its electrons kept, either over less than 0.2 eV or, if that minimum is no hop away, by a way no higher than its lowest hop. Values are for the settled form unless they say otherwise. No search was made for single electrons on one or two W ions, which r²SCAN may not hold. A vacancy lies at that O site of the perfect film which is left over when all O are matched to those by the least movement, so it can move while trapped electrons stay on some of the same metals. An ionised one often settles at another site, and its main level then includes that move. Annealing, which wasn't done, would let an ionised one find lower sites and the glass close up further about it, and so raise its levels. Where no other start held two electrons, some moved metals or an O by 1 to 3 Å to make room for them, and how fast such a form arises is unknown. A formation energy has the Fermi level at the conduction edge, counts O from ½O₂ and H from ½H₂ at rest, and has Kumagai and Oba's correction for a charge's images. A level (q/q′) is the Fermi level at which those charges tie. Levels are counted from the same method's conduction edge in the perfect cell, with its atoms at rest, so a negative one is in the gap and a positive one in the band. A site that has no such form, as one that traps nothing, has no value. Two sites of a cell that give the same values, as where they lead to one form, count once. The methods share their sites, so they can agree on a difference that is only the sites' scatter, and the margin is only about one standard error of a difference. A random sample of defects was repeated, across some tens of amorphous oxides of In or Sn with various other cations. From each method's conduction edge, 136 levels lay on average 0.53 eV higher in r²SCAN than in the RPA with G₀W₀'s edge, and 0.38 higher in HSE06 (20 and 14% of G₀W₀'s gap). DD-PBE0's and HISS's differed from the RPA's by 2 and 4% of it (root mean squares), though their gaps are 19 and 23% wider. None of those was a one-electron level, or that of a hydroxyl's own search. Shallow forms may ionise in a larger cell. Nothing that this method gives for defects in this film has been checked against measurements. Against six measured amorphous oxides with Sn or Mg, HSE06's gaps were on average 31% too narrow, and HISS's and DD-PBE0's 12 and 15% off (root mean squares). What follows is of the same method in oxides of In, Ga and Zn alone. We found no measured thermodynamic level or formation energy of this defect in an amorphous film, so those and their trends with composition are unchecked. In crystalline ZnO, each method makes the vacancy deep, with no stable +1 charge, as is observed. Its filled level's depth there was 32% (1.0 eV) less than its absorption peak's energy in HSE06, which misses our bar of 0.8 eV, and 9 to 11% less in DD-PBE0 and HISS. With no bar set, 53 neutral vacancies' filled levels in amorphous InGaZnO₄ were compared with the mean optical depths of states in two sorts of transistor, which were put down to vacancies only by comparison with DFT. On average HSE06's were 17 and 31% too shallow, DD-PBE0's 36 and 13% too deep, and HISS's within 15%. HSE06's gap of amorphous InGaZnO₄ is 21% under measured ones, and DD-PBE0's and HISS's are 8 to 9% over."}], "members": [{"member": "In:Mg:Zn = 3:1:2, in cells of 162 atoms, cooled at 30 K/ps", "note": "Over 11 of 12 sites, with a standard error of about 0.10. It leaves out any site whose level is buried in the valence band in one of these methods, and so may be too shallow. At 2 of those 11 sites it rests on a form that is shallow in r²SCAN, with a filled level over the conduction edge or within 0.3 eV of it, and half or more of such forms ionised in a larger cell of an In–Ga–Zn oxide.", "r²SCAN": -0.52, "HSE06": -1.04, "DD-PBE0": -1.79, "HISS": -1.5, "HSE06, relaxed": -1.12}, {"member": "In:Al:Zn = 3:1:2, in cells of 154 atoms, cooled at 30 K/ps", "note": "Over 22 of 24 sites, with a standard error of about 0.11. It leaves out any site whose level is buried in the valence band in one of these methods, and so may be too shallow. At 4 of those 22 sites it rests on a form that is shallow in r²SCAN, with a filled level over the conduction edge or within 0.3 eV of it, and half or more of such forms ionised in a larger cell of an In–Ga–Zn oxide.", "r²SCAN": -0.67, "HSE06": -1.22, "DD-PBE0": -2.04, "HISS": -1.71, "HSE06, relaxed": -1.3}, {"member": "In:Ga:Zn = 3:1:2, in cells of 168 atoms, cooled at 10 K/ps", "note": "Over 24 of 28 sites, with a standard error of about 0.07. It leaves out any site whose level is buried in the valence band in one of these methods, and so may be too shallow. At 8 of those 24 sites it rests on a form that is shallow in r²SCAN, with a filled level over the conduction edge or within 0.3 eV of it, and half or more of such forms ionised in a larger cell.", "r²SCAN": -0.49, "HSE06": -1.03, "DD-PBE0": -1.74, "HISS": -1.51, "HSE06, relaxed": -1.13}, {"member": "In:Si:Zn = 3:1:2, in cells of 145 atoms, cooled at 30 K/ps", "note": "Over 19 of 24 sites, with a standard error of about 0.08. It leaves out any site whose level is buried in the valence band in one of these methods, and so may be too shallow. At 2 of those 19 sites it rests on a form that is shallow in r²SCAN, with a filled level over the conduction edge or within 0.3 eV of it, and half or more of such forms ionised in a larger cell of an In–Ga–Zn oxide.", "r²SCAN": -0.67, "HSE06": -1.24, "DD-PBE0": -2.12, "HISS": -1.72, "HSE06, relaxed": -1.34}, {"member": "In:Sn:Zn = 3:1:2, in cells of 145 atoms, cooled at 30 K/ps", "note": "Over 21 of 24 sites, with a standard error of about 0.09. It leaves out any site whose level is buried in the valence band in one of these methods, and so may be too shallow. At 9 of those 21 sites it rests on a form that is shallow in r²SCAN, with a filled level over the conduction edge or within 0.3 eV of it, and half or more of such forms ionised in a larger cell of an In–Ga–Zn oxide.", "r²SCAN": -0.37, "HSE06": -0.88, "DD-PBE0": -1.53, "HISS": -1.34, "HSE06, relaxed": -1.01}, {"member": "In:Hf:Zn = 3:1:2, in cells of 145 atoms, cooled at 30 K/ps", "note": "Over 22 of 24 sites, with a standard error of about 0.10. It leaves out any site whose level is buried in the valence band in one of these methods, and so may be too shallow. At 3 of those 22 sites it rests on a form that is shallow in r²SCAN, with a filled level over the conduction edge or within 0.3 eV of it, and half or more of such forms ionised in a larger cell of an In–Ga–Zn oxide.", "r²SCAN": -0.81, "HSE06": -1.36, "DD-PBE0": -2.04, "HISS": -1.85, "HSE06, relaxed": -1.46}, {"member": "In:W:Zn = 3:1:2, in cells of 155 atoms, cooled at 30 K/ps", "note": "Over 20 of 24 sites, with a standard error of about 0.11. It leaves out any site whose level is buried in the valence band in one of these methods, and so may be too shallow. At 1 of those 20 sites it rests on a form that is shallow in r²SCAN, with a filled level over the conduction edge or within 0.3 eV of it, and half or more of such forms ionised in a larger cell of an In–Ga–Zn oxide.", "r²SCAN": -1.11, "HSE06": -1.69, "DD-PBE0": -2.4, "HISS": -2.18, "HSE06, relaxed": -1.77}], "agreement": {"margin": 0.16, "all methods": {"on_each_member's_sign": {"agree": 7, "disagree": 0}, "on_each_pair's_order": {"agree": 13, "disagree": 0, "too_close_to_tell": 8}}, "HSE06 against r²SCAN": {"on_each_member's_sign": {"agree": 7, "disagree": 0}, "on_each_pair's_order": {"agree": 13, "disagree": 0, "too_close_to_tell": 8}, "mean_difference": -0.546, "mean_absolute_difference_as_percent_of_the_mean_size": 82.3, "mean_absolute_difference_in_changes_between_members_as_percent_of_their_mean_size": 10.6}, "DD-PBE0 against r²SCAN": {"on_each_member's_sign": {"agree": 7, "disagree": 0}, "on_each_pair's_order": {"agree": 13, "disagree": 0, "too_close_to_tell": 8}, "mean_difference": -1.29, "mean_absolute_difference_as_percent_of_the_mean_size": 194.4, "mean_absolute_difference_in_changes_between_members_as_percent_of_their_mean_size": 39.5}, "HISS against r²SCAN": {"on_each_member's_sign": {"agree": 7, "disagree": 0}, "on_each_pair's_order": {"agree": 13, "disagree": 0, "too_close_to_tell": 8}, "mean_difference": -1.02, "mean_absolute_difference_as_percent_of_the_mean_size": 154.5, "mean_absolute_difference_in_changes_between_members_as_percent_of_their_mean_size": 15.3}, "HSE06, relaxed against r²SCAN": {"on_each_member's_sign": {"agree": 7, "disagree": 0}, "on_each_pair's_order": {"agree": 13, "disagree": 0, "too_close_to_tell": 8}, "mean_difference": -0.641, "mean_absolute_difference_as_percent_of_the_mean_size": 96.8, "mean_absolute_difference_in_changes_between_members_as_percent_of_their_mean_size": 9.3}}}, {"quantity": "the mean over sites of the barrier of the lowest hop found at charge +2 (the vacancy moves), in eV", "methods_and_checks": [{"for": ["In:Mg:Zn = 3:1:2, in cells of 162 atoms, cooled at 30 K/ps", "In:Al:Zn = 3:1:2, in cells of 154 atoms, cooled at 30 K/ps", "In:Si:Zn = 3:1:2, in cells of 145 atoms, cooled at 30 K/ps", "In:Sn:Zn = 3:1:2, in cells of 145 atoms, cooled at 30 K/ps", "In:Hf:Zn = 3:1:2, in cells of 145 atoms, cooled at 30 K/ps"], "about": "Plane-wave PAW DFT, in periodic amorphous cells of 52 to 72 metal atoms that a learned potential quenched and r²SCAN relaxed. r²SCAN found the structures, and the hybrids are single points there. DD-PBE0 has 1/ε∞ of exact exchange, and HISS is a double range-separated hybrid. \"HSE06, relaxed\" is no single point, but has each structure converged again in HSE06. At each charge DFT relaxed starting structures about the site, and for a full shell that stayed there a learned potential proposed more. The lowest form at the site was taken, which needn't be the lowest in the cell. Where hops were searched, it then settled, step by step, into any lower minimum that it reaches with its electrons kept, either over less than 0.2 eV or, if that minimum is no hop away, by a way no higher than its lowest hop. Values are for the settled form unless they say otherwise. A vacancy lies at that O site of the perfect film which is left over when all O are matched to those by the least movement, so it can move while trapped electrons stay on some of the same metals. An ionised one often settles at another site, and its main level then includes that move. Annealing, which wasn't done, would let an ionised one find lower sites and the glass close up further about it, and so raise its levels. Where no other start held two electrons, some moved metals or an O by 1 to 3 Å to make room for them, and how fast such a form arises is unknown. A hop moves an O or H by over 1.5 Å to another site, or changes what an H is bonded to. It keeps any trapped electrons at every minimum and saddle on its way, and in r²SCAN has a barrier back of at least 0.15 eV. Its barrier is r²SCAN's highest saddle over the start, with no zero-point energy or correction for images. Where it has several, those within 0.1 eV of that one were tested too, and some lower ones, as where its prefactor is large. Its rate adds the waiting time over any of them that lengthens the wait by a quarter or more in some method. An untested one may still be the slowest. A rate is along that one way, and counts no time in any minimum but the start. A hop's end may fall further. A single hop may be undone, so these aren't the activation energies of diffusion. A hop is a site's lowest of its sort in r²SCAN, even where the defect would sooner ionise. A site has no value where none of that sort was converged, and may have none where its search suggests a lower one, so those that have one needn't be typical. Nor has it one in a method in which the hop is shallow, with a filled level at its start or a counted saddle over the conduction edge or within 0.3 eV of it. Two sites of a cell that give the same values, as where they lead to one form, count once. The methods share their sites, so they can agree on a difference that is only the sites' scatter, and the margin is only about one standard error of a difference. A random sample of defects was repeated, across some tens of amorphous oxides of In or Sn with various other cations. Against the RPA at the same structures, 227 barriers differed by 14% of their mean in r²SCAN, 8% in HSE06, 7% in DD-PBE0 and 18% in HISS (root mean squares). On average r²SCAN's were 7% lower, and HISS's 7% higher. The following tests are of the same methods in amorphous In–Ga–Zn oxides, and not in this film. Converged again in cells eight times as large, in r²SCAN at the lower cutoff, 61 barriers moved by 0.10 eV (root mean square; 12% of their mean), and most where the defect rearranges the film widely. Nine more had saddles whose filled level lay over r²SCAN's conduction edge or within 0.3 eV of it, and at least four of those ionised. Even with their electrons kept at the defect, the nine fell by 25% on average (17% in HSE06 at those structures), and two by over 75%. Nothing that this method gives for defects in this film has been checked against measurements. Against six measured amorphous oxides with Sn or Mg, HSE06's gaps were on average 31% too narrow, and HISS's and DD-PBE0's 12 and 15% off (root mean squares). What follows is of the same method in oxides of In, Ga and Zn alone. We found no measured barrier or rate that is known to be this defect's, so these values are unchecked. Models of films' anneals and transistors' drift that were built on like calculations have missed their tests against measurements."}, {"for": ["In:Ga:Zn = 3:1:2, in cells of 168 atoms, cooled at 10 K/ps"], "about": "Plane-wave PAW DFT, in periodic amorphous cells of about 72 metal atoms that a learned potential quenched and r²SCAN relaxed. r²SCAN found the structures, and the hybrids are single points there. DD-PBE0 has 1/ε∞ of exact exchange, and HISS is a double range-separated hybrid. \"HSE06, relaxed\" is no single point, but has each structure converged again in HSE06. At each charge DFT relaxed starting structures about the site, and for a full shell that stayed there a learned potential proposed more. The lowest form at the site was taken, which needn't be the lowest in the cell. Where hops were searched, it then settled, step by step, into any lower minimum that it reaches with its electrons kept, either over less than 0.2 eV or, if that minimum is no hop away, by a way no higher than its lowest hop. Values are for the settled form unless they say otherwise. A vacancy lies at that O site of the perfect film which is left over when all O are matched to those by the least movement, so it can move while trapped electrons stay on some of the same metals. An ionised one often settles at another site, and its main level then includes that move. Annealing, which wasn't done, would let an ionised one find lower sites and the glass close up further about it, and so raise its levels. A hop moves an O or H by over 1.5 Å to another site, or changes what an H is bonded to. It keeps any trapped electrons at every minimum and saddle on its way, and in r²SCAN has a barrier back of at least 0.15 eV. Its barrier is r²SCAN's highest saddle over the start, with no zero-point energy or correction for images. Where it has several, those within 0.1 eV of that one were tested too, and some lower ones, as where its prefactor is large. Its rate adds the waiting time over any of them that lengthens the wait by a quarter or more in some method. An untested one may still be the slowest. A rate is along that one way, and counts no time in any minimum but the start. A hop's end may fall further. A single hop may be undone, so these aren't the activation energies of diffusion. A hop is a site's lowest of its sort in r²SCAN, even where the defect would sooner ionise. A site has no value where none of that sort was converged, and may have none where its search suggests a lower one, so those that have one needn't be typical. Nor has it one in a method in which the hop is shallow, with a filled level at its start or a counted saddle over the conduction edge or within 0.3 eV of it. Two sites of a cell that give the same values, as where they lead to one form, count once. The methods share their sites, so they can agree on a difference that is only the sites' scatter, and the margin is only about one standard error of a difference. Against the RPA at the same structures, 36 barriers of defects with H were on average 12% lower in r²SCAN, and 7 to 8% in HSE06 and DD-PBE0, while HISS's scattered by 12%. For 24 of bare vacancies, the root mean square difference was 5% in HSE06 and DD-PBE0, 10% in r²SCAN and 14% in HISS. Converged again in cells eight times as large, in r²SCAN at the lower cutoff, 61 barriers moved by 0.10 eV (root mean square; 12% of their mean), and most where the defect rearranges the film widely. Nine more had saddles whose filled level lay over r²SCAN's conduction edge or within 0.3 eV of it, and at least four of those ionised. Even with their electrons kept at the defect, the nine fell by 25% on average (17% in HSE06 at those structures), and two by over 75%. We found no measured barrier or rate that is known to be this defect's, so these values are unchecked. Models of films' anneals and transistors' drift that were built on like calculations have missed their tests against measurements."}, {"for": ["In:W:Zn = 3:1:2, in cells of 155 atoms, cooled at 30 K/ps"], "about": "Plane-wave PAW DFT, in periodic amorphous cells of 52 to 72 metal atoms that a learned potential quenched and r²SCAN relaxed. r²SCAN found the structures, and the hybrids are single points there. DD-PBE0 has 1/ε∞ of exact exchange, and HISS is a double range-separated hybrid. \"HSE06, relaxed\" is no single point, but has each structure converged again in HSE06. At each charge DFT relaxed starting structures about the site, and for a full shell that stayed there a learned potential proposed more. The lowest form at the site was taken, which needn't be the lowest in the cell. Where hops were searched, it then settled, step by step, into any lower minimum that it reaches with its electrons kept, either over less than 0.2 eV or, if that minimum is no hop away, by a way no higher than its lowest hop. Values are for the settled form unless they say otherwise. No search was made for single electrons on one or two W ions, which r²SCAN may not hold. A vacancy lies at that O site of the perfect film which is left over when all O are matched to those by the least movement, so it can move while trapped electrons stay on some of the same metals. An ionised one often settles at another site, and its main level then includes that move. Annealing, which wasn't done, would let an ionised one find lower sites and the glass close up further about it, and so raise its levels. Where no other start held two electrons, some moved metals or an O by 1 to 3 Å to make room for them, and how fast such a form arises is unknown. A hop moves an O or H by over 1.5 Å to another site, or changes what an H is bonded to. It keeps any trapped electrons at every minimum and saddle on its way, and in r²SCAN has a barrier back of at least 0.15 eV. Its barrier is r²SCAN's highest saddle over the start, with no zero-point energy or correction for images. Where it has several, those within 0.1 eV of that one were tested too, and some lower ones, as where its prefactor is large. Its rate adds the waiting time over any of them that lengthens the wait by a quarter or more in some method. An untested one may still be the slowest. A rate is along that one way, and counts no time in any minimum but the start. A hop's end may fall further. A single hop may be undone, so these aren't the activation energies of diffusion. A hop is a site's lowest of its sort in r²SCAN, even where the defect would sooner ionise. A site has no value where none of that sort was converged, and may have none where its search suggests a lower one, so those that have one needn't be typical. Nor has it one in a method in which the hop is shallow, with a filled level at its start or a counted saddle over the conduction edge or within 0.3 eV of it. Two sites of a cell that give the same values, as where they lead to one form, count once. The methods share their sites, so they can agree on a difference that is only the sites' scatter, and the margin is only about one standard error of a difference. A random sample of defects was repeated, across some tens of amorphous oxides of In or Sn with various other cations. Against the RPA at the same structures, 227 barriers differed by 14% of their mean in r²SCAN, 8% in HSE06, 7% in DD-PBE0 and 18% in HISS (root mean squares). On average r²SCAN's were 7% lower, and HISS's 7% higher. The following tests are of the same methods in amorphous In–Ga–Zn oxides, and not in this film. Converged again in cells eight times as large, in r²SCAN at the lower cutoff, 61 barriers moved by 0.10 eV (root mean square; 12% of their mean), and most where the defect rearranges the film widely. Nine more had saddles whose filled level lay over r²SCAN's conduction edge or within 0.3 eV of it, and at least four of those ionised. Even with their electrons kept at the defect, the nine fell by 25% on average (17% in HSE06 at those structures), and two by over 75%. Nothing that this method gives for defects in this film has been checked against measurements. Against six measured amorphous oxides with Sn or Mg, HSE06's gaps were on average 31% too narrow, and HISS's and DD-PBE0's 12 and 15% off (root mean squares). What follows is of the same method in oxides of In, Ga and Zn alone. We found no measured barrier or rate that is known to be this defect's, so these values are unchecked. Models of films' anneals and transistors' drift that were built on like calculations have missed their tests against measurements."}], "members": [{"member": "In:Mg:Zn = 3:1:2, in cells of 162 atoms, cooled at 30 K/ps", "note": "Over 10 of 12 sites, with a standard error of about 0.10.", "r²SCAN": 0.74, "HSE06": 0.76, "DD-PBE0": 0.77, "HISS": 0.8, "HSE06, relaxed": 0.76}, {"member": "In:Al:Zn = 3:1:2, in cells of 154 atoms, cooled at 30 K/ps", "note": "Over 23 of 24 sites, with a standard error of about 0.05.", "r²SCAN": 0.6, "HSE06": 0.63, "DD-PBE0": 0.64, "HISS": 0.67, "HSE06, relaxed": 0.63}, {"member": "In:Ga:Zn = 3:1:2, in cells of 168 atoms, cooled at 10 K/ps", "note": "Over 26 of 28 sites, with a standard error of about 0.05.", "r²SCAN": 0.58, "HSE06": 0.61, "DD-PBE0": 0.62, "HISS": 0.68, "HSE06, relaxed": 0.61}, {"member": "In:Si:Zn = 3:1:2, in cells of 145 atoms, cooled at 30 K/ps", "note": "Over 21 of 24 sites, with a standard error of about 0.07.", "r²SCAN": 0.64, "HSE06": 0.68, "DD-PBE0": 0.69, "HISS": 0.76}, {"member": "In:Sn:Zn = 3:1:2, in cells of 145 atoms, cooled at 30 K/ps", "note": "Over 24 of 24 sites, with a standard error of about 0.07.", "r²SCAN": 0.64, "HSE06": 0.66, "DD-PBE0": 0.66, "HISS": 0.72}, {"member": "In:Hf:Zn = 3:1:2, in cells of 145 atoms, cooled at 30 K/ps", "note": "Over 19 of 24 sites, with a standard error of about 0.06.", "r²SCAN": 0.53, "HSE06": 0.53, "DD-PBE0": 0.54, "HISS": 0.55, "HSE06, relaxed": 0.54}, {"member": "In:W:Zn = 3:1:2, in cells of 155 atoms, cooled at 30 K/ps", "note": "Over 18 of 24 sites, with a standard error of about 0.07.", "r²SCAN": 0.61, "HSE06": 0.65, "DD-PBE0": 0.66, "HISS": 0.75, "HSE06, relaxed": 0.65}], "agreement": {"margin": 0.14, "all methods": {"on_each_member's_sign": {"agree": 7, "disagree": 0}, "on_each_pair's_order": {"agree": 1, "disagree": 0, "too_close_to_tell": 20}}, "HSE06 against r²SCAN": {"on_each_member's_sign": {"agree": 7, "disagree": 0}, "on_each_pair's_order": {"agree": 2, "disagree": 0, "too_close_to_tell": 19}, "mean_difference": 0.0257, "mean_absolute_difference_as_percent_of_the_mean_size": 4.1, "mean_absolute_difference_in_changes_between_members_as_percent_of_their_mean_size": null}, "DD-PBE0 against r²SCAN": {"on_each_member's_sign": {"agree": 7, "disagree": 0}, "on_each_pair's_order": {"agree": 2, "disagree": 0, "too_close_to_tell": 19}, "mean_difference": 0.0343, "mean_absolute_difference_as_percent_of_the_mean_size": 5.5, "mean_absolute_difference_in_changes_between_members_as_percent_of_their_mean_size": null}, "HISS against r²SCAN": {"on_each_member's_sign": {"agree": 7, "disagree": 0}, "on_each_pair's_order": {"agree": 1, "disagree": 0, "too_close_to_tell": 20}, "mean_difference": 0.0843, "mean_absolute_difference_as_percent_of_the_mean_size": 13.6, "mean_absolute_difference_in_changes_between_members_as_percent_of_their_mean_size": null}, "HSE06, relaxed against r²SCAN": {"on_each_member's_sign": {"agree": 5, "disagree": 0}, "on_each_pair's_order": {"agree": 2, "disagree": 0, "too_close_to_tell": 8}, "mean_difference": 0.026, "mean_absolute_difference_as_percent_of_the_mean_size": 4.2, "mean_absolute_difference_in_changes_between_members_as_percent_of_their_mean_size": null}}}, {"quantity": "the mean over sites of log10 of the rate per second of the lowest hop found at charge +2 (the vacancy moves), at 400 °C", "methods_and_checks": [{"for": ["In:Mg:Zn = 3:1:2, in cells of 162 atoms, cooled at 30 K/ps", "In:Al:Zn = 3:1:2, in cells of 154 atoms, cooled at 30 K/ps", "In:Si:Zn = 3:1:2, in cells of 145 atoms, cooled at 30 K/ps", "In:Sn:Zn = 3:1:2, in cells of 145 atoms, cooled at 30 K/ps", "In:Hf:Zn = 3:1:2, in cells of 145 atoms, cooled at 30 K/ps"], "about": "Plane-wave PAW DFT, in periodic amorphous cells of 52 to 72 metal atoms that a learned potential quenched and r²SCAN relaxed. r²SCAN found the structures, and the hybrids are single points there. DD-PBE0 has 1/ε∞ of exact exchange, and HISS is a double range-separated hybrid. \"HSE06, relaxed\" is no single point, but has each structure converged again in HSE06. At each charge DFT relaxed starting structures about the site, and for a full shell that stayed there a learned potential proposed more. The lowest form at the site was taken, which needn't be the lowest in the cell. Where hops were searched, it then settled, step by step, into any lower minimum that it reaches with its electrons kept, either over less than 0.2 eV or, if that minimum is no hop away, by a way no higher than its lowest hop. Values are for the settled form unless they say otherwise. A vacancy lies at that O site of the perfect film which is left over when all O are matched to those by the least movement, so it can move while trapped electrons stay on some of the same metals. An ionised one often settles at another site, and its main level then includes that move. Annealing, which wasn't done, would let an ionised one find lower sites and the glass close up further about it, and so raise its levels. Where no other start held two electrons, some moved metals or an O by 1 to 3 Å to make room for them, and how fast such a form arises is unknown. A hop moves an O or H by over 1.5 Å to another site, or changes what an H is bonded to. It keeps any trapped electrons at every minimum and saddle on its way, and in r²SCAN has a barrier back of at least 0.15 eV. Its barrier is r²SCAN's highest saddle over the start, with no zero-point energy or correction for images. Where it has several, those within 0.1 eV of that one were tested too, and some lower ones, as where its prefactor is large. Its rate adds the waiting time over any of them that lengthens the wait by a quarter or more in some method. An untested one may still be the slowest. A rate is along that one way, and counts no time in any minimum but the start. A hop's end may fall further. A single hop may be undone, so these aren't the activation energies of diffusion. A hop is a site's lowest of its sort in r²SCAN, even where the defect would sooner ionise. A site has no value where none of that sort was converged, and may have none where its search suggests a lower one, so those that have one needn't be typical. Nor has it one in a method in which the hop is shallow, with a filled level at its start or a counted saddle over the conduction edge or within 0.3 eV of it. Rates are from harmonic transition-state theory with quantum modes and no thermal expansion, times Skodje and Truhlar's tunnelling factor for a parabolic barrier. A prefactor is one saddle's rate divided by exp(−barrier/kT), so it includes the zero-point energy, which the barrier leaves out. Every method's rate has r²SCAN's prefactor, in which any other mode within 15 cm⁻¹ of zero counts as 15. Two sites of a cell that give the same values, as where they lead to one form, count once. The methods share their sites, so they can agree on a difference that is only the sites' scatter, and the margin is only about one standard error of a difference. A random sample of defects was repeated, across some tens of amorphous oxides of In or Sn with various other cations. Against the RPA at the same structures, 227 barriers differed by 14% of their mean in r²SCAN, 8% in HSE06, 7% in DD-PBE0 and 18% in HISS (root mean squares). On average r²SCAN's were 7% lower, and HISS's 7% higher. The following tests are of the same methods in amorphous In–Ga–Zn oxides, and not in this film. Converged again in cells eight times as large, in r²SCAN at the lower cutoff, 61 barriers moved by 0.10 eV (root mean square; 12% of their mean), and most where the defect rearranges the film widely. Nine more had saddles whose filled level lay over r²SCAN's conduction edge or within 0.3 eV of it, and at least four of those ionised. Even with their electrons kept at the defect, the nine fell by 25% on average (17% in HSE06 at those structures), and two by over 75%. Nothing that this method gives for defects in this film has been checked against measurements. Against six measured amorphous oxides with Sn or Mg, HSE06's gaps were on average 31% too narrow, and HISS's and DD-PBE0's 12 and 15% off (root mean squares). What follows is of the same method in oxides of In, Ga and Zn alone. We found no measured barrier or rate that is known to be this defect's, so these values are unchecked. Models of films' anneals and transistors' drift that were built on like calculations have missed their tests against measurements."}, {"for": ["In:Ga:Zn = 3:1:2, in cells of 168 atoms, cooled at 10 K/ps"], "about": "Plane-wave PAW DFT, in periodic amorphous cells of about 72 metal atoms that a learned potential quenched and r²SCAN relaxed. r²SCAN found the structures, and the hybrids are single points there. DD-PBE0 has 1/ε∞ of exact exchange, and HISS is a double range-separated hybrid. \"HSE06, relaxed\" is no single point, but has each structure converged again in HSE06. At each charge DFT relaxed starting structures about the site, and for a full shell that stayed there a learned potential proposed more. The lowest form at the site was taken, which needn't be the lowest in the cell. Where hops were searched, it then settled, step by step, into any lower minimum that it reaches with its electrons kept, either over less than 0.2 eV or, if that minimum is no hop away, by a way no higher than its lowest hop. Values are for the settled form unless they say otherwise. A vacancy lies at that O site of the perfect film which is left over when all O are matched to those by the least movement, so it can move while trapped electrons stay on some of the same metals. An ionised one often settles at another site, and its main level then includes that move. Annealing, which wasn't done, would let an ionised one find lower sites and the glass close up further about it, and so raise its levels. A hop moves an O or H by over 1.5 Å to another site, or changes what an H is bonded to. It keeps any trapped electrons at every minimum and saddle on its way, and in r²SCAN has a barrier back of at least 0.15 eV. Its barrier is r²SCAN's highest saddle over the start, with no zero-point energy or correction for images. Where it has several, those within 0.1 eV of that one were tested too, and some lower ones, as where its prefactor is large. Its rate adds the waiting time over any of them that lengthens the wait by a quarter or more in some method. An untested one may still be the slowest. A rate is along that one way, and counts no time in any minimum but the start. A hop's end may fall further. A single hop may be undone, so these aren't the activation energies of diffusion. A hop is a site's lowest of its sort in r²SCAN, even where the defect would sooner ionise. A site has no value where none of that sort was converged, and may have none where its search suggests a lower one, so those that have one needn't be typical. Nor has it one in a method in which the hop is shallow, with a filled level at its start or a counted saddle over the conduction edge or within 0.3 eV of it. Rates are from harmonic transition-state theory with quantum modes and no thermal expansion, times Skodje and Truhlar's tunnelling factor for a parabolic barrier. A prefactor is one saddle's rate divided by exp(−barrier/kT), so it includes the zero-point energy, which the barrier leaves out. Every method's rate has r²SCAN's prefactor, in which any other mode within 15 cm⁻¹ of zero counts as 15. Two sites of a cell that give the same values, as where they lead to one form, count once. The methods share their sites, so they can agree on a difference that is only the sites' scatter, and the margin is only about one standard error of a difference. Against the RPA at the same structures, 36 barriers of defects with H were on average 12% lower in r²SCAN, and 7 to 8% in HSE06 and DD-PBE0, while HISS's scattered by 12%. For 24 of bare vacancies, the root mean square difference was 5% in HSE06 and DD-PBE0, 10% in r²SCAN and 14% in HISS. Converged again in cells eight times as large, in r²SCAN at the lower cutoff, 61 barriers moved by 0.10 eV (root mean square; 12% of their mean), and most where the defect rearranges the film widely. Nine more had saddles whose filled level lay over r²SCAN's conduction edge or within 0.3 eV of it, and at least four of those ionised. Even with their electrons kept at the defect, the nine fell by 25% on average (17% in HSE06 at those structures), and two by over 75%. We found no measured barrier or rate that is known to be this defect's, so these values are unchecked. Models of films' anneals and transistors' drift that were built on like calculations have missed their tests against measurements."}, {"for": ["In:W:Zn = 3:1:2, in cells of 155 atoms, cooled at 30 K/ps"], "about": "Plane-wave PAW DFT, in periodic amorphous cells of 52 to 72 metal atoms that a learned potential quenched and r²SCAN relaxed. r²SCAN found the structures, and the hybrids are single points there. DD-PBE0 has 1/ε∞ of exact exchange, and HISS is a double range-separated hybrid. \"HSE06, relaxed\" is no single point, but has each structure converged again in HSE06. At each charge DFT relaxed starting structures about the site, and for a full shell that stayed there a learned potential proposed more. The lowest form at the site was taken, which needn't be the lowest in the cell. Where hops were searched, it then settled, step by step, into any lower minimum that it reaches with its electrons kept, either over less than 0.2 eV or, if that minimum is no hop away, by a way no higher than its lowest hop. Values are for the settled form unless they say otherwise. No search was made for single electrons on one or two W ions, which r²SCAN may not hold. A vacancy lies at that O site of the perfect film which is left over when all O are matched to those by the least movement, so it can move while trapped electrons stay on some of the same metals. An ionised one often settles at another site, and its main level then includes that move. Annealing, which wasn't done, would let an ionised one find lower sites and the glass close up further about it, and so raise its levels. Where no other start held two electrons, some moved metals or an O by 1 to 3 Å to make room for them, and how fast such a form arises is unknown. A hop moves an O or H by over 1.5 Å to another site, or changes what an H is bonded to. It keeps any trapped electrons at every minimum and saddle on its way, and in r²SCAN has a barrier back of at least 0.15 eV. Its barrier is r²SCAN's highest saddle over the start, with no zero-point energy or correction for images. Where it has several, those within 0.1 eV of that one were tested too, and some lower ones, as where its prefactor is large. Its rate adds the waiting time over any of them that lengthens the wait by a quarter or more in some method. An untested one may still be the slowest. A rate is along that one way, and counts no time in any minimum but the start. A hop's end may fall further. A single hop may be undone, so these aren't the activation energies of diffusion. A hop is a site's lowest of its sort in r²SCAN, even where the defect would sooner ionise. A site has no value where none of that sort was converged, and may have none where its search suggests a lower one, so those that have one needn't be typical. Nor has it one in a method in which the hop is shallow, with a filled level at its start or a counted saddle over the conduction edge or within 0.3 eV of it. Rates are from harmonic transition-state theory with quantum modes and no thermal expansion, times Skodje and Truhlar's tunnelling factor for a parabolic barrier. A prefactor is one saddle's rate divided by exp(−barrier/kT), so it includes the zero-point energy, which the barrier leaves out. Every method's rate has r²SCAN's prefactor, in which any other mode within 15 cm⁻¹ of zero counts as 15. Two sites of a cell that give the same values, as where they lead to one form, count once. The methods share their sites, so they can agree on a difference that is only the sites' scatter, and the margin is only about one standard error of a difference. A random sample of defects was repeated, across some tens of amorphous oxides of In or Sn with various other cations. Against the RPA at the same structures, 227 barriers differed by 14% of their mean in r²SCAN, 8% in HSE06, 7% in DD-PBE0 and 18% in HISS (root mean squares). On average r²SCAN's were 7% lower, and HISS's 7% higher. The following tests are of the same methods in amorphous In–Ga–Zn oxides, and not in this film. Converged again in cells eight times as large, in r²SCAN at the lower cutoff, 61 barriers moved by 0.10 eV (root mean square; 12% of their mean), and most where the defect rearranges the film widely. Nine more had saddles whose filled level lay over r²SCAN's conduction edge or within 0.3 eV of it, and at least four of those ionised. Even with their electrons kept at the defect, the nine fell by 25% on average (17% in HSE06 at those structures), and two by over 75%. Nothing that this method gives for defects in this film has been checked against measurements. Against six measured amorphous oxides with Sn or Mg, HSE06's gaps were on average 31% too narrow, and HISS's and DD-PBE0's 12 and 15% off (root mean squares). What follows is of the same method in oxides of In, Ga and Zn alone. We found no measured barrier or rate that is known to be this defect's, so these values are unchecked. Models of films' anneals and transistors' drift that were built on like calculations have missed their tests against measurements."}], "members": [{"member": "In:Mg:Zn = 3:1:2, in cells of 162 atoms, cooled at 30 K/ps", "note": "Over 10 of 12 sites, with a standard error of about 0.67.", "r²SCAN": 7.6, "HSE06": 7.4, "DD-PBE0": 7.3, "HISS": 7.0, "HSE06, relaxed": 7.4}, {"member": "In:Al:Zn = 3:1:2, in cells of 154 atoms, cooled at 30 K/ps", "note": "Over 23 of 24 sites, with a standard error of about 0.32. At 1 of the 24 sites the hop is too fast for the theory in some method, and the mean takes its formula's rate all the same, up to kT/h.", "r²SCAN": 8.4, "HSE06": 8.2, "DD-PBE0": 8.1, "HISS": 7.9, "HSE06, relaxed": 8.2}, {"member": "In:Ga:Zn = 3:1:2, in cells of 168 atoms, cooled at 10 K/ps", "note": "Over 26 of 28 sites, with a standard error of about 0.37. At 1 of the 28 sites the hop is too fast for the theory in some method, and the mean takes its formula's rate all the same, up to kT/h.", "r²SCAN": 8.5, "HSE06": 8.3, "DD-PBE0": 8.2, "HISS": 7.7, "HSE06, relaxed": 8.2}, {"member": "In:Si:Zn = 3:1:2, in cells of 145 atoms, cooled at 30 K/ps", "note": "Over 21 of 24 sites, with a standard error of about 0.50.", "r²SCAN": 8.4, "HSE06": 8.3, "DD-PBE0": 8.1, "HISS": 7.7}, {"member": "In:Sn:Zn = 3:1:2, in cells of 145 atoms, cooled at 30 K/ps", "note": "Over 24 of 24 sites, with a standard error of about 0.53. At 1 of the 24 sites the hop is too fast for the theory in some method, and the mean takes its formula's rate all the same, up to kT/h.", "r²SCAN": 8.3, "HSE06": 8.1, "DD-PBE0": 8.1, "HISS": 7.7}, {"member": "In:Hf:Zn = 3:1:2, in cells of 145 atoms, cooled at 30 K/ps", "note": "Over 19 of 24 sites, with a standard error of about 0.44. At 1 of the 24 sites the hop is too fast for the theory in some method, and the mean takes its formula's rate all the same, up to kT/h.", "r²SCAN": 8.8, "HSE06": 8.7, "DD-PBE0": 8.7, "HISS": 8.6, "HSE06, relaxed": 8.7}, {"member": "In:W:Zn = 3:1:2, in cells of 155 atoms, cooled at 30 K/ps", "note": "Over 19 of 24 sites, with a standard error of about 0.51.", "r²SCAN": 9.0, "HSE06": 8.7, "DD-PBE0": 8.7, "HISS": 8.1, "HSE06, relaxed": 8.7}], "agreement": {"margin": 0.95, "all methods": {"on_each_member's_sign": {"agree": 7, "disagree": 0}, "on_each_pair's_order": {"agree": 2, "disagree": 0, "too_close_to_tell": 19}}, "HSE06 against r²SCAN": {"on_each_member's_sign": {"agree": 7, "disagree": 0}, "on_each_pair's_order": {"agree": 2, "disagree": 0, "too_close_to_tell": 19}, "mean_difference": -0.186, "mean_absolute_difference_as_percent_of_the_mean_size": 2.2, "mean_absolute_difference_in_changes_between_members_as_percent_of_their_mean_size": null}, "DD-PBE0 against r²SCAN": {"on_each_member's_sign": {"agree": 7, "disagree": 0}, "on_each_pair's_order": {"agree": 2, "disagree": 0, "too_close_to_tell": 19}, "mean_difference": -0.257, "mean_absolute_difference_as_percent_of_the_mean_size": 3.1, "mean_absolute_difference_in_changes_between_members_as_percent_of_their_mean_size": null}, "HISS against r²SCAN": {"on_each_member's_sign": {"agree": 7, "disagree": 0}, "on_each_pair's_order": {"agree": 2, "disagree": 0, "too_close_to_tell": 19}, "mean_difference": -0.614, "mean_absolute_difference_as_percent_of_the_mean_size": 7.3, "mean_absolute_difference_in_changes_between_members_as_percent_of_their_mean_size": null}, "HSE06, relaxed against r²SCAN": {"on_each_member's_sign": {"agree": 5, "disagree": 0}, "on_each_pair's_order": {"agree": 2, "disagree": 0, "too_close_to_tell": 8}, "mean_difference": -0.22, "mean_absolute_difference_as_percent_of_the_mean_size": 2.6, "mean_absolute_difference_in_changes_between_members_as_percent_of_their_mean_size": null}}}, {"quantity": "the mean over sites of the barrier of the lowest hop found at charge 0 (the vacancy moves), in eV", "methods_and_checks": [{"for": ["In:Mg:Zn = 3:1:2, in cells of 162 atoms, cooled at 30 K/ps", "In:Al:Zn = 3:1:2, in cells of 154 atoms, cooled at 30 K/ps", "In:Si:Zn = 3:1:2, in cells of 145 atoms, cooled at 30 K/ps", "In:Sn:Zn = 3:1:2, in cells of 145 atoms, cooled at 30 K/ps", "In:Hf:Zn = 3:1:2, in cells of 145 atoms, cooled at 30 K/ps"], "about": "Plane-wave PAW DFT, in periodic amorphous cells of 52 to 72 metal atoms that a learned potential quenched and r²SCAN relaxed. r²SCAN found the structures, and the hybrids are single points there. DD-PBE0 has 1/ε∞ of exact exchange, and HISS is a double range-separated hybrid. \"HSE06, relaxed\" is no single point, but has each structure converged again in HSE06. At each charge DFT relaxed starting structures about the site, and for a full shell that stayed there a learned potential proposed more. The lowest form at the site was taken, which needn't be the lowest in the cell. Where hops were searched, it then settled, step by step, into any lower minimum that it reaches with its electrons kept, either over less than 0.2 eV or, if that minimum is no hop away, by a way no higher than its lowest hop. Values are for the settled form unless they say otherwise. A vacancy lies at that O site of the perfect film which is left over when all O are matched to those by the least movement, so it can move while trapped electrons stay on some of the same metals. An ionised one often settles at another site, and its main level then includes that move. Annealing, which wasn't done, would let an ionised one find lower sites and the glass close up further about it, and so raise its levels. Where no other start held two electrons, some moved metals or an O by 1 to 3 Å to make room for them, and how fast such a form arises is unknown. A hop moves an O or H by over 1.5 Å to another site, or changes what an H is bonded to. It keeps any trapped electrons at every minimum and saddle on its way, and in r²SCAN has a barrier back of at least 0.15 eV. Its barrier is r²SCAN's highest saddle over the start, with no zero-point energy or correction for images. Where it has several, those within 0.1 eV of that one were tested too, and some lower ones, as where its prefactor is large. Its rate adds the waiting time over any of them that lengthens the wait by a quarter or more in some method. An untested one may still be the slowest. A rate is along that one way, and counts no time in any minimum but the start. A hop's end may fall further. A single hop may be undone, so these aren't the activation energies of diffusion. A hop is a site's lowest of its sort in r²SCAN, even where the defect would sooner ionise. A site has no value where none of that sort was converged, and may have none where its search suggests a lower one, so those that have one needn't be typical. Nor has it one in a method in which the hop is shallow, with a filled level at its start or a counted saddle over the conduction edge or within 0.3 eV of it. Two sites of a cell that give the same values, as where they lead to one form, count once. The methods share their sites, so they can agree on a difference that is only the sites' scatter, and the margin is only about one standard error of a difference. A random sample of defects was repeated, across some tens of amorphous oxides of In or Sn with various other cations. Against the RPA at the same structures, 227 barriers differed by 14% of their mean in r²SCAN, 8% in HSE06, 7% in DD-PBE0 and 18% in HISS (root mean squares). On average r²SCAN's were 7% lower, and HISS's 7% higher. The following tests are of the same methods in amorphous In–Ga–Zn oxides, and not in this film. Converged again in cells eight times as large, in r²SCAN at the lower cutoff, 61 barriers moved by 0.10 eV (root mean square; 12% of their mean), and most where the defect rearranges the film widely. Nine more had saddles whose filled level lay over r²SCAN's conduction edge or within 0.3 eV of it, and at least four of those ionised. Even with their electrons kept at the defect, the nine fell by 25% on average (17% in HSE06 at those structures), and two by over 75%. Nothing that this method gives for defects in this film has been checked against measurements. Against six measured amorphous oxides with Sn or Mg, HSE06's gaps were on average 31% too narrow, and HISS's and DD-PBE0's 12 and 15% off (root mean squares). What follows is of the same method in oxides of In, Ga and Zn alone. We found no measured barrier or rate that is known to be this defect's, so these values are unchecked. Models of films' anneals and transistors' drift that were built on like calculations have missed their tests against measurements."}, {"for": ["In:Ga:Zn = 3:1:2, in cells of 168 atoms, cooled at 10 K/ps"], "about": "Plane-wave PAW DFT, in periodic amorphous cells of about 72 metal atoms that a learned potential quenched and r²SCAN relaxed. r²SCAN found the structures, and the hybrids are single points there. DD-PBE0 has 1/ε∞ of exact exchange, and HISS is a double range-separated hybrid. \"HSE06, relaxed\" is no single point, but has each structure converged again in HSE06. At each charge DFT relaxed starting structures about the site, and for a full shell that stayed there a learned potential proposed more. The lowest form at the site was taken, which needn't be the lowest in the cell. Where hops were searched, it then settled, step by step, into any lower minimum that it reaches with its electrons kept, either over less than 0.2 eV or, if that minimum is no hop away, by a way no higher than its lowest hop. Values are for the settled form unless they say otherwise. A vacancy lies at that O site of the perfect film which is left over when all O are matched to those by the least movement, so it can move while trapped electrons stay on some of the same metals. An ionised one often settles at another site, and its main level then includes that move. Annealing, which wasn't done, would let an ionised one find lower sites and the glass close up further about it, and so raise its levels. A hop moves an O or H by over 1.5 Å to another site, or changes what an H is bonded to. It keeps any trapped electrons at every minimum and saddle on its way, and in r²SCAN has a barrier back of at least 0.15 eV. Its barrier is r²SCAN's highest saddle over the start, with no zero-point energy or correction for images. Where it has several, those within 0.1 eV of that one were tested too, and some lower ones, as where its prefactor is large. Its rate adds the waiting time over any of them that lengthens the wait by a quarter or more in some method. An untested one may still be the slowest. A rate is along that one way, and counts no time in any minimum but the start. A hop's end may fall further. A single hop may be undone, so these aren't the activation energies of diffusion. A hop is a site's lowest of its sort in r²SCAN, even where the defect would sooner ionise. A site has no value where none of that sort was converged, and may have none where its search suggests a lower one, so those that have one needn't be typical. Nor has it one in a method in which the hop is shallow, with a filled level at its start or a counted saddle over the conduction edge or within 0.3 eV of it. Two sites of a cell that give the same values, as where they lead to one form, count once. The methods share their sites, so they can agree on a difference that is only the sites' scatter, and the margin is only about one standard error of a difference. Against the RPA at the same structures, 36 barriers of defects with H were on average 12% lower in r²SCAN, and 7 to 8% in HSE06 and DD-PBE0, while HISS's scattered by 12%. For 24 of bare vacancies, the root mean square difference was 5% in HSE06 and DD-PBE0, 10% in r²SCAN and 14% in HISS. Converged again in cells eight times as large, in r²SCAN at the lower cutoff, 61 barriers moved by 0.10 eV (root mean square; 12% of their mean), and most where the defect rearranges the film widely. Nine more had saddles whose filled level lay over r²SCAN's conduction edge or within 0.3 eV of it, and at least four of those ionised. Even with their electrons kept at the defect, the nine fell by 25% on average (17% in HSE06 at those structures), and two by over 75%. We found no measured barrier or rate that is known to be this defect's, so these values are unchecked. Models of films' anneals and transistors' drift that were built on like calculations have missed their tests against measurements."}, {"for": ["In:W:Zn = 3:1:2, in cells of 155 atoms, cooled at 30 K/ps"], "about": "Plane-wave PAW DFT, in periodic amorphous cells of 52 to 72 metal atoms that a learned potential quenched and r²SCAN relaxed. r²SCAN found the structures, and the hybrids are single points there. DD-PBE0 has 1/ε∞ of exact exchange, and HISS is a double range-separated hybrid. \"HSE06, relaxed\" is no single point, but has each structure converged again in HSE06. At each charge DFT relaxed starting structures about the site, and for a full shell that stayed there a learned potential proposed more. The lowest form at the site was taken, which needn't be the lowest in the cell. Where hops were searched, it then settled, step by step, into any lower minimum that it reaches with its electrons kept, either over less than 0.2 eV or, if that minimum is no hop away, by a way no higher than its lowest hop. Values are for the settled form unless they say otherwise. No search was made for single electrons on one or two W ions, which r²SCAN may not hold. A vacancy lies at that O site of the perfect film which is left over when all O are matched to those by the least movement, so it can move while trapped electrons stay on some of the same metals. An ionised one often settles at another site, and its main level then includes that move. Annealing, which wasn't done, would let an ionised one find lower sites and the glass close up further about it, and so raise its levels. Where no other start held two electrons, some moved metals or an O by 1 to 3 Å to make room for them, and how fast such a form arises is unknown. A hop moves an O or H by over 1.5 Å to another site, or changes what an H is bonded to. It keeps any trapped electrons at every minimum and saddle on its way, and in r²SCAN has a barrier back of at least 0.15 eV. Its barrier is r²SCAN's highest saddle over the start, with no zero-point energy or correction for images. Where it has several, those within 0.1 eV of that one were tested too, and some lower ones, as where its prefactor is large. Its rate adds the waiting time over any of them that lengthens the wait by a quarter or more in some method. An untested one may still be the slowest. A rate is along that one way, and counts no time in any minimum but the start. A hop's end may fall further. A single hop may be undone, so these aren't the activation energies of diffusion. A hop is a site's lowest of its sort in r²SCAN, even where the defect would sooner ionise. A site has no value where none of that sort was converged, and may have none where its search suggests a lower one, so those that have one needn't be typical. Nor has it one in a method in which the hop is shallow, with a filled level at its start or a counted saddle over the conduction edge or within 0.3 eV of it. Two sites of a cell that give the same values, as where they lead to one form, count once. The methods share their sites, so they can agree on a difference that is only the sites' scatter, and the margin is only about one standard error of a difference. A random sample of defects was repeated, across some tens of amorphous oxides of In or Sn with various other cations. Against the RPA at the same structures, 227 barriers differed by 14% of their mean in r²SCAN, 8% in HSE06, 7% in DD-PBE0 and 18% in HISS (root mean squares). On average r²SCAN's were 7% lower, and HISS's 7% higher. The following tests are of the same methods in amorphous In–Ga–Zn oxides, and not in this film. Converged again in cells eight times as large, in r²SCAN at the lower cutoff, 61 barriers moved by 0.10 eV (root mean square; 12% of their mean), and most where the defect rearranges the film widely. Nine more had saddles whose filled level lay over r²SCAN's conduction edge or within 0.3 eV of it, and at least four of those ionised. Even with their electrons kept at the defect, the nine fell by 25% on average (17% in HSE06 at those structures), and two by over 75%. Nothing that this method gives for defects in this film has been checked against measurements. Against six measured amorphous oxides with Sn or Mg, HSE06's gaps were on average 31% too narrow, and HISS's and DD-PBE0's 12 and 15% off (root mean squares). What follows is of the same method in oxides of In, Ga and Zn alone. We found no measured barrier or rate that is known to be this defect's, so these values are unchecked. Models of films' anneals and transistors' drift that were built on like calculations have missed their tests against measurements."}], "members": [{"member": "In:Mg:Zn = 3:1:2, in cells of 162 atoms, cooled at 30 K/ps", "note": "Over 5 of 12 sites, with a standard error of about 0.11. In r²SCAN the defect would probably ionise first at 5 of them, and the hop is shallow at 4 of them, where a larger cell would probably lower its barrier.", "DD-PBE0": 1.4}, {"member": "In:Al:Zn = 3:1:2, in cells of 154 atoms, cooled at 30 K/ps", "note": "Over 16 of 24 sites, with a standard error of about 0.13. In r²SCAN the defect would probably ionise first at 16 of them, and the hop is shallow at 15 of them, where a larger cell would probably lower its barrier.", "DD-PBE0": 1.67}, {"member": "In:Ga:Zn = 3:1:2, in cells of 168 atoms, cooled at 10 K/ps", "note": "Over 10 of 28 sites, with a standard error of about 0.12. In r²SCAN the defect would probably ionise first at 10 of them, and the hop is shallow at 9 of them, where a larger cell would probably lower its barrier.", "DD-PBE0": 1.88, "HISS": 2.13}, {"member": "In:Si:Zn = 3:1:2, in cells of 145 atoms, cooled at 30 K/ps", "note": "Over 13 of 24 sites, with a standard error of about 0.23. In r²SCAN the defect would probably ionise first at 12 of them, and the hop is shallow at 11 of them, where a larger cell would probably lower its barrier.", "DD-PBE0": 1.75, "HISS": 1.99}, {"member": "In:Sn:Zn = 3:1:2, in cells of 145 atoms, cooled at 30 K/ps", "note": "Over 6 of 24 sites, with a standard error of about 0.37. In r²SCAN the defect would probably ionise first at 6 of them, and the hop is shallow at 6 of them, where a larger cell would probably lower its barrier.", "DD-PBE0": 1.67}, {"member": "In:Hf:Zn = 3:1:2, in cells of 145 atoms, cooled at 30 K/ps", "note": "Over 12 of 24 sites, with a standard error of about 0.26. In r²SCAN the defect would probably ionise first at 11 of them, and the hop is shallow at 8 of them, where a larger cell would probably lower its barrier.", "DD-PBE0": 1.51, "HISS": 1.7}, {"member": "In:W:Zn = 3:1:2, in cells of 155 atoms, cooled at 30 K/ps", "note": "Over 19 of 24 sites, with a standard error of about 0.17. In r²SCAN the defect would probably ionise first at 11 of them, and the hop is shallow at 8 of them, where a larger cell would probably lower its barrier.", "DD-PBE0": 1.18, "HISS": 1.41}], "agreement": {"margin": 0.53, "HISS against DD-PBE0": {"on_each_member's_sign": {"agree": 4, "disagree": 0}, "on_each_pair's_order": {"agree": 2, "disagree": 0, "too_close_to_tell": 4}, "mean_difference": 0.227, "mean_absolute_difference_as_percent_of_the_mean_size": 14.4, "mean_absolute_difference_in_changes_between_members_as_percent_of_their_mean_size": null}}}, {"quantity": "the mean over sites of log10 of the rate per second of the lowest hop found at charge 0 (the vacancy moves), at 400 °C", "methods_and_checks": [{"for": ["In:Mg:Zn = 3:1:2, in cells of 162 atoms, cooled at 30 K/ps", "In:Al:Zn = 3:1:2, in cells of 154 atoms, cooled at 30 K/ps", "In:Si:Zn = 3:1:2, in cells of 145 atoms, cooled at 30 K/ps", "In:Sn:Zn = 3:1:2, in cells of 145 atoms, cooled at 30 K/ps", "In:Hf:Zn = 3:1:2, in cells of 145 atoms, cooled at 30 K/ps"], "about": "Plane-wave PAW DFT, in periodic amorphous cells of 52 to 72 metal atoms that a learned potential quenched and r²SCAN relaxed. r²SCAN found the structures, and the hybrids are single points there. DD-PBE0 has 1/ε∞ of exact exchange, and HISS is a double range-separated hybrid. \"HSE06, relaxed\" is no single point, but has each structure converged again in HSE06. At each charge DFT relaxed starting structures about the site, and for a full shell that stayed there a learned potential proposed more. The lowest form at the site was taken, which needn't be the lowest in the cell. Where hops were searched, it then settled, step by step, into any lower minimum that it reaches with its electrons kept, either over less than 0.2 eV or, if that minimum is no hop away, by a way no higher than its lowest hop. Values are for the settled form unless they say otherwise. A vacancy lies at that O site of the perfect film which is left over when all O are matched to those by the least movement, so it can move while trapped electrons stay on some of the same metals. An ionised one often settles at another site, and its main level then includes that move. Annealing, which wasn't done, would let an ionised one find lower sites and the glass close up further about it, and so raise its levels. Where no other start held two electrons, some moved metals or an O by 1 to 3 Å to make room for them, and how fast such a form arises is unknown. A hop moves an O or H by over 1.5 Å to another site, or changes what an H is bonded to. It keeps any trapped electrons at every minimum and saddle on its way, and in r²SCAN has a barrier back of at least 0.15 eV. Its barrier is r²SCAN's highest saddle over the start, with no zero-point energy or correction for images. Where it has several, those within 0.1 eV of that one were tested too, and some lower ones, as where its prefactor is large. Its rate adds the waiting time over any of them that lengthens the wait by a quarter or more in some method. An untested one may still be the slowest. A rate is along that one way, and counts no time in any minimum but the start. A hop's end may fall further. A single hop may be undone, so these aren't the activation energies of diffusion. A hop is a site's lowest of its sort in r²SCAN, even where the defect would sooner ionise. A site has no value where none of that sort was converged, and may have none where its search suggests a lower one, so those that have one needn't be typical. Nor has it one in a method in which the hop is shallow, with a filled level at its start or a counted saddle over the conduction edge or within 0.3 eV of it. Rates are from harmonic transition-state theory with quantum modes and no thermal expansion, times Skodje and Truhlar's tunnelling factor for a parabolic barrier. A prefactor is one saddle's rate divided by exp(−barrier/kT), so it includes the zero-point energy, which the barrier leaves out. Every method's rate has r²SCAN's prefactor, in which any other mode within 15 cm⁻¹ of zero counts as 15. Two sites of a cell that give the same values, as where they lead to one form, count once. The methods share their sites, so they can agree on a difference that is only the sites' scatter, and the margin is only about one standard error of a difference. A random sample of defects was repeated, across some tens of amorphous oxides of In or Sn with various other cations. Against the RPA at the same structures, 227 barriers differed by 14% of their mean in r²SCAN, 8% in HSE06, 7% in DD-PBE0 and 18% in HISS (root mean squares). On average r²SCAN's were 7% lower, and HISS's 7% higher. The following tests are of the same methods in amorphous In–Ga–Zn oxides, and not in this film. Converged again in cells eight times as large, in r²SCAN at the lower cutoff, 61 barriers moved by 0.10 eV (root mean square; 12% of their mean), and most where the defect rearranges the film widely. Nine more had saddles whose filled level lay over r²SCAN's conduction edge or within 0.3 eV of it, and at least four of those ionised. Even with their electrons kept at the defect, the nine fell by 25% on average (17% in HSE06 at those structures), and two by over 75%. Nothing that this method gives for defects in this film has been checked against measurements. Against six measured amorphous oxides with Sn or Mg, HSE06's gaps were on average 31% too narrow, and HISS's and DD-PBE0's 12 and 15% off (root mean squares). What follows is of the same method in oxides of In, Ga and Zn alone. We found no measured barrier or rate that is known to be this defect's, so these values are unchecked. Models of films' anneals and transistors' drift that were built on like calculations have missed their tests against measurements."}, {"for": ["In:Ga:Zn = 3:1:2, in cells of 168 atoms, cooled at 10 K/ps"], "about": "Plane-wave PAW DFT, in periodic amorphous cells of about 72 metal atoms that a learned potential quenched and r²SCAN relaxed. r²SCAN found the structures, and the hybrids are single points there. DD-PBE0 has 1/ε∞ of exact exchange, and HISS is a double range-separated hybrid. \"HSE06, relaxed\" is no single point, but has each structure converged again in HSE06. At each charge DFT relaxed starting structures about the site, and for a full shell that stayed there a learned potential proposed more. The lowest form at the site was taken, which needn't be the lowest in the cell. Where hops were searched, it then settled, step by step, into any lower minimum that it reaches with its electrons kept, either over less than 0.2 eV or, if that minimum is no hop away, by a way no higher than its lowest hop. Values are for the settled form unless they say otherwise. A vacancy lies at that O site of the perfect film which is left over when all O are matched to those by the least movement, so it can move while trapped electrons stay on some of the same metals. An ionised one often settles at another site, and its main level then includes that move. Annealing, which wasn't done, would let an ionised one find lower sites and the glass close up further about it, and so raise its levels. A hop moves an O or H by over 1.5 Å to another site, or changes what an H is bonded to. It keeps any trapped electrons at every minimum and saddle on its way, and in r²SCAN has a barrier back of at least 0.15 eV. Its barrier is r²SCAN's highest saddle over the start, with no zero-point energy or correction for images. Where it has several, those within 0.1 eV of that one were tested too, and some lower ones, as where its prefactor is large. Its rate adds the waiting time over any of them that lengthens the wait by a quarter or more in some method. An untested one may still be the slowest. A rate is along that one way, and counts no time in any minimum but the start. A hop's end may fall further. A single hop may be undone, so these aren't the activation energies of diffusion. A hop is a site's lowest of its sort in r²SCAN, even where the defect would sooner ionise. A site has no value where none of that sort was converged, and may have none where its search suggests a lower one, so those that have one needn't be typical. Nor has it one in a method in which the hop is shallow, with a filled level at its start or a counted saddle over the conduction edge or within 0.3 eV of it. Rates are from harmonic transition-state theory with quantum modes and no thermal expansion, times Skodje and Truhlar's tunnelling factor for a parabolic barrier. A prefactor is one saddle's rate divided by exp(−barrier/kT), so it includes the zero-point energy, which the barrier leaves out. Every method's rate has r²SCAN's prefactor, in which any other mode within 15 cm⁻¹ of zero counts as 15. Two sites of a cell that give the same values, as where they lead to one form, count once. The methods share their sites, so they can agree on a difference that is only the sites' scatter, and the margin is only about one standard error of a difference. Against the RPA at the same structures, 36 barriers of defects with H were on average 12% lower in r²SCAN, and 7 to 8% in HSE06 and DD-PBE0, while HISS's scattered by 12%. For 24 of bare vacancies, the root mean square difference was 5% in HSE06 and DD-PBE0, 10% in r²SCAN and 14% in HISS. Converged again in cells eight times as large, in r²SCAN at the lower cutoff, 61 barriers moved by 0.10 eV (root mean square; 12% of their mean), and most where the defect rearranges the film widely. Nine more had saddles whose filled level lay over r²SCAN's conduction edge or within 0.3 eV of it, and at least four of those ionised. Even with their electrons kept at the defect, the nine fell by 25% on average (17% in HSE06 at those structures), and two by over 75%. We found no measured barrier or rate that is known to be this defect's, so these values are unchecked. Models of films' anneals and transistors' drift that were built on like calculations have missed their tests against measurements."}, {"for": ["In:W:Zn = 3:1:2, in cells of 155 atoms, cooled at 30 K/ps"], "about": "Plane-wave PAW DFT, in periodic amorphous cells of 52 to 72 metal atoms that a learned potential quenched and r²SCAN relaxed. r²SCAN found the structures, and the hybrids are single points there. DD-PBE0 has 1/ε∞ of exact exchange, and HISS is a double range-separated hybrid. \"HSE06, relaxed\" is no single point, but has each structure converged again in HSE06. At each charge DFT relaxed starting structures about the site, and for a full shell that stayed there a learned potential proposed more. The lowest form at the site was taken, which needn't be the lowest in the cell. Where hops were searched, it then settled, step by step, into any lower minimum that it reaches with its electrons kept, either over less than 0.2 eV or, if that minimum is no hop away, by a way no higher than its lowest hop. Values are for the settled form unless they say otherwise. No search was made for single electrons on one or two W ions, which r²SCAN may not hold. A vacancy lies at that O site of the perfect film which is left over when all O are matched to those by the least movement, so it can move while trapped electrons stay on some of the same metals. An ionised one often settles at another site, and its main level then includes that move. Annealing, which wasn't done, would let an ionised one find lower sites and the glass close up further about it, and so raise its levels. Where no other start held two electrons, some moved metals or an O by 1 to 3 Å to make room for them, and how fast such a form arises is unknown. A hop moves an O or H by over 1.5 Å to another site, or changes what an H is bonded to. It keeps any trapped electrons at every minimum and saddle on its way, and in r²SCAN has a barrier back of at least 0.15 eV. Its barrier is r²SCAN's highest saddle over the start, with no zero-point energy or correction for images. Where it has several, those within 0.1 eV of that one were tested too, and some lower ones, as where its prefactor is large. Its rate adds the waiting time over any of them that lengthens the wait by a quarter or more in some method. An untested one may still be the slowest. A rate is along that one way, and counts no time in any minimum but the start. A hop's end may fall further. A single hop may be undone, so these aren't the activation energies of diffusion. A hop is a site's lowest of its sort in r²SCAN, even where the defect would sooner ionise. A site has no value where none of that sort was converged, and may have none where its search suggests a lower one, so those that have one needn't be typical. Nor has it one in a method in which the hop is shallow, with a filled level at its start or a counted saddle over the conduction edge or within 0.3 eV of it. Rates are from harmonic transition-state theory with quantum modes and no thermal expansion, times Skodje and Truhlar's tunnelling factor for a parabolic barrier. A prefactor is one saddle's rate divided by exp(−barrier/kT), so it includes the zero-point energy, which the barrier leaves out. Every method's rate has r²SCAN's prefactor, in which any other mode within 15 cm⁻¹ of zero counts as 15. Two sites of a cell that give the same values, as where they lead to one form, count once. The methods share their sites, so they can agree on a difference that is only the sites' scatter, and the margin is only about one standard error of a difference. A random sample of defects was repeated, across some tens of amorphous oxides of In or Sn with various other cations. Against the RPA at the same structures, 227 barriers differed by 14% of their mean in r²SCAN, 8% in HSE06, 7% in DD-PBE0 and 18% in HISS (root mean squares). On average r²SCAN's were 7% lower, and HISS's 7% higher. The following tests are of the same methods in amorphous In–Ga–Zn oxides, and not in this film. Converged again in cells eight times as large, in r²SCAN at the lower cutoff, 61 barriers moved by 0.10 eV (root mean square; 12% of their mean), and most where the defect rearranges the film widely. Nine more had saddles whose filled level lay over r²SCAN's conduction edge or within 0.3 eV of it, and at least four of those ionised. Even with their electrons kept at the defect, the nine fell by 25% on average (17% in HSE06 at those structures), and two by over 75%. Nothing that this method gives for defects in this film has been checked against measurements. Against six measured amorphous oxides with Sn or Mg, HSE06's gaps were on average 31% too narrow, and HISS's and DD-PBE0's 12 and 15% off (root mean squares). What follows is of the same method in oxides of In, Ga and Zn alone. We found no measured barrier or rate that is known to be this defect's, so these values are unchecked. Models of films' anneals and transistors' drift that were built on like calculations have missed their tests against measurements."}], "members": [{"member": "In:Mg:Zn = 3:1:2, in cells of 162 atoms, cooled at 30 K/ps", "note": "Over 5 of 12 sites, with a standard error of about 1.07. In r²SCAN the defect would probably ionise first at 5 of them, and the hop is shallow at 4 of them, where a larger cell would probably lower its barrier.", "DD-PBE0": 2.6}, {"member": "In:Al:Zn = 3:1:2, in cells of 154 atoms, cooled at 30 K/ps", "note": "Over 16 of 24 sites, with a standard error of about 0.97. In r²SCAN the defect would probably ionise first at 16 of them, and the hop is shallow at 15 of them, where a larger cell would probably lower its barrier.", "DD-PBE0": 1.0}, {"member": "In:Ga:Zn = 3:1:2, in cells of 168 atoms, cooled at 10 K/ps", "note": "Over 9 of 28 sites, with a standard error of about 0.85. In r²SCAN the defect would probably ionise first at 9 of them, and the hop is shallow at 8 of them, where a larger cell would probably lower its barrier.", "DD-PBE0": -0.2, "HISS": -2.1}, {"member": "In:Si:Zn = 3:1:2, in cells of 145 atoms, cooled at 30 K/ps", "note": "Over 13 of 24 sites, with a standard error of about 1.59. In r²SCAN the defect would probably ionise first at 12 of them, and the hop is shallow at 11 of them, where a larger cell would probably lower its barrier.", "DD-PBE0": 0.8, "HISS": -1.0}, {"member": "In:Sn:Zn = 3:1:2, in cells of 145 atoms, cooled at 30 K/ps", "note": "Over 6 of 24 sites, with a standard error of about 2.65. In r²SCAN the defect would probably ionise first at 6 of them, and the hop is shallow at 6 of them, where a larger cell would probably lower its barrier.", "DD-PBE0": 1.2}, {"member": "In:Hf:Zn = 3:1:2, in cells of 145 atoms, cooled at 30 K/ps", "note": "Over 12 of 24 sites, with a standard error of about 1.78. In r²SCAN the defect would probably ionise first at 11 of them, and the hop is shallow at 8 of them, where a larger cell would probably lower its barrier.", "DD-PBE0": 2.3, "HISS": 0.9}, {"member": "In:W:Zn = 3:1:2, in cells of 155 atoms, cooled at 30 K/ps", "note": "Over 18 of 24 sites, with a standard error of about 1.14. In r²SCAN the defect would probably ionise first at 10 of them, and the hop is shallow at 7 of them, where a larger cell would probably lower its barrier. At 1 of the 24 sites the hop is too fast for the theory in some method, and the mean takes its formula's rate all the same, up to kT/h.", "DD-PBE0": 4.3, "HISS": 2.5}], "agreement": {"margin": 3.75, "HISS against DD-PBE0": {"on_each_member's_sign": {"agree": 0, "disagree": 0, "too_close_to_tell": 4}, "on_each_pair's_order": {"agree": 1, "disagree": 0, "too_close_to_tell": 5}, "mean_difference": -1.73, "mean_absolute_difference_as_percent_of_the_mean_size": null, "mean_absolute_difference_in_changes_between_members_as_percent_of_their_mean_size": null}}}]}